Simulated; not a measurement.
{"material": "As in Cu at 800 K", "family": "solutes at the grain boundaries of a chip's metals", "design": {"metal": "Cu", "solute": "As", "kelvin": 800}, "subject": "A solute's segregation to high-angle grain boundaries of a metal", "method": "The DFT code: r²SCAN with PAW at 420 eV and Gaussian smearing of 0.2 eV, extrapolated to none, with spin where the host is Ni, and a starting spin on solutes that may keep one. One solute lies in a cube of 108 atoms, or at one of three high-angle boundaries in a periodic bicrystal of 88 to 100. The learned potential PET-OMat (or PET-MAD, for O and F in Ni) picks up to four sites at each, and DFT relaxes them. The boundaries' widths, the harmonic vibrations and the thermal expansion come from such a potential. White and Coghlan's isotherm combines the sites. Each energy is corrected, from DFT's stress, for the strain that the cell would release if the grain could swell or the boundary widen. The boundary's stiffness is the potential's.", "check_against_measurements": {"summary": "Fourteen pairs, eleven in Cu or Ni and one each in Al, Pt and Nb, were compared with tracer diffusion, Auger spectra, microanalysis and boundary energies (among them Divinski and co-workers' on Ag, Bi, Ge and Ni in Cu), whose methods can differ by 0.3 eV, and by 0.9 for Fe in Cu. The change between two solutes, which was tested only in Cu and Ni, was 0.28 eV off, against 0.46 for predicting no change (in Cu alone, 0.27 against 0.34), with 17 of 18 large changes in the right direction, and our values were on average 0.2 eV too strong, and up to 0.5, or 0.7 for Co in Nb, a metal that isn't offered because one of our boundaries in it is unsound. The measured values were about 0.6 of ours, so the error grows with the strength, and none stronger than −1.1 eV was checked outside Fe. In Fe, which isn't offered, ten pairs did worse than predicting no change (0.55 against 0.35). Six more pairs, whose measurements are probably only bounds, came out 0.2 to 0.7 eV stronger than those, and nothing checks a solute in Ag, the deepest site or the added volume. The clean boundaries' energies, which the reports print, failed a check against hot metals (0.92 J/m² in Cu, against 0.63).", "properties": {"free energy of segregation to the boundaries": {"bar": "missed, with an error in a change of 0.28 eV on the fourteen pairs that we picked after seeing the measurements and before calculating, which is just at the bar and beats the 0.46 of predicting no change, and of 0.47 eV, with 12 of 18 large changes in the right direction, under the rules as first written, where predicting no change gives 0.39", "least_change_taken_as_resolved": "0.55 eV"}}, "failed": {"a clean boundary's energy": "an error in a change of 0.60 in the logarithm, against a bar of 0.30 and 0.50 for predicting no change"}}, "limits": "Three ordered boundaries stand for a polycrystal's. The sites fill independently, so solutes neither attract nor repel one another, beyond their own images 7 to 10 Å away. Whether the solute would dissolve or precipitate isn't tested. A site is set aside if the boundary rebuilds around it and stays so without the solute. In the small cell one grain can slide about 1 Å towards a solute. Such sites are kept, and their number is rough. A solute with no preference comes out near −0.05 eV, since the sites that are counted can make several monolayers. A solute with spin starts from one state in each cell, and no lower one is sought. In test cells of non-magnetic metals, of which only Cu's had a grain boundary, other starts lowered none by more than 0.13 eV, except Co in Au (0.7 eV).", "values": [{"property": "volume that one dissolved atom adds", "value": 5.12, "unit": "Å³"}, {"property": "free energy of segregation to the boundaries", "value": -0.59, "unit": "eV"}, {"property": "segregation energy at the deepest site that was calculated", "value": -0.862, "unit": "eV"}], "free_energy_of_segregation_eV_by_kelvin": {"400": -0.662, "500": -0.632, "600": -0.614, "700": -0.6, "800": -0.59, "900": -0.581}, "report": "Cu is fcc here, with a = 3.577 Å and a bulk modulus of 163 GPa.\nIn the grain, As (in place of one Cu, 12 neighbours at 2.57 Å and the next at 3.60) changes the volume by +5.12 Å³, or +45% of one Cu atom's. The learned potential PET-OMat relaxed that cell, and r²SCAN's forces on it were too small to ask for a further step.\nThe energy to move one As from the grain to each site, without vibrations, so that a negative one attracts it. The learned potential PET-OMat picked and first relaxed these sites, and r²SCAN in the DFT code relaxed them further wherever its forces asked for that. A site's number names a place in that clean boundary, and is the same for every solute in this metal. Its count can take in other sites that are nearly alike.\n  Σ5(210) tilt, clean 1.04 J/m² at 0 K:\n    -0.86 eV, counted as 14.0 sites/nm² (in place of one Cu, 0.0 Å from site 1, with like sites only 2.27 Å apart, 10 neighbours at 2.27–2.77 Å and the next at 3.49)\n    -0.53 eV, counted as 7.0 sites/nm² (in place of one Cu, 0.0 Å from site 3, 12 neighbours at 2.63–2.75 Å and the next at 3.58)\n    -0.43 eV, counted as 7.0 sites/nm² (interstitial, 11 neighbours at 2.28–3.04 Å and the next at 3.51)\n    -0.38 eV, counted as 14.0 sites/nm² (in place of one Cu, 0.1 Å from site 2, 11 neighbours at 2.46–2.73 Å and the next at 3.31)\n  Σ9(221) tilt, clean 0.86 J/m² at 0 K:\n    -0.49 eV, counted as 10.4 sites/nm² (in place of one Cu, 0.0 Å from site 2, with like sites only 2.53 Å apart, 10 neighbours at 2.41–2.57 Å and the next at 3.52)\n    -0.34 eV, counted as 10.4 sites/nm² (in place of one Cu, 0.1 Å from site 3, with like sites only 2.53 Å apart, 10 neighbours at 2.37–2.66 Å and the next at 3.22)\n    -0.30 eV, counted as 5.2 sites/nm² (in place of one Cu, 0.0 Å from site 5, with like sites only 2.53 Å apart, 11 neighbours at 2.50–2.65 Å and the next at 3.13)\n  Σ5(100) twist, clean 0.87 J/m² at 0 K:\n    -0.52 eV, counted as 25.0 sites/nm² (in place of one Cu, 0.1 Å from site 1, with like sites only 2.35 Å apart, 10 neighbours at 2.37–2.70 Å and the next at 3.35)\n    -0.36 eV, counted as 6.3 sites/nm² (in place of one Cu, 0.0 Å from site 2, 12 neighbours at 2.63–2.67 Å and the next at 3.55)\n    -0.12 eV, counted as 25.0 sites/nm² (in place of one Cu, 0.0 Å from site 3, with like sites only 2.49 Å apart, 12 neighbours at 2.48–2.68 Å and the next at 3.53)\n    -0.09 eV, counted as 12.5 sites/nm² (interstitial, 9 neighbours at 2.30–2.51 Å and the next at 3.17)\nTo the three boundaries together, at 800 K and a quarter of a monolayer, the free energy of segregation is -0.59 eV. It would be -0.67 without the vibrations and thermal expansion, which are the learned potential's, on the structures that it relaxed.\nThe isotherm gives every solute a lone atom's energy, even on neighbouring sites. If only every second one could fill where like sites are marked as close, and no site but those listed, the free energy would be -0.50 eV.", "cells": [{"cell": "clean grain", "dft_version": "0.2.0", "k_mesh": [6, 6, 6], "energy_eV": -716173.368090774, "stress_GPa": [[-0.0239, 0.0, -0.0], [0.0, -0.0239, -0.0], [-0.0, -0.0, -0.0239]], "total_site_moment_bohr_magnetons": 0.0, "start_made_by": "the ideal lattice", "start_angstrom": {"symbols": ["Cu", "Cu", "Cu", "Cu", "Cu", "Cu", "Cu", "Cu", "Cu", "Cu", "Cu", "Cu", "Cu", "Cu", "Cu", "Cu", "Cu", "Cu", "Cu", "Cu", "Cu", "Cu", "Cu", "Cu", "Cu", "Cu", "Cu", "Cu", "Cu", "Cu", "Cu", "Cu", "Cu", "Cu", "Cu", "Cu", "Cu", "Cu", "Cu", "Cu", "Cu", "Cu", "Cu", "Cu", "Cu", "Cu", "Cu", "Cu", "Cu", "Cu", "Cu", "Cu", "Cu", "Cu", "Cu", "Cu", "Cu", "Cu", "Cu", "Cu", "Cu", "Cu", "Cu", "Cu", "Cu", "Cu", "Cu", "Cu", "Cu", "Cu", "Cu", "Cu", "Cu", "Cu", "Cu", "Cu", "Cu", "Cu", "Cu", "Cu", "Cu", "Cu", "Cu", "Cu", "Cu", "Cu", "Cu", "Cu", "Cu", "Cu", "Cu", "Cu", "Cu", "Cu", "Cu", "Cu", "Cu", "Cu", "Cu", "Cu", "Cu", "Cu", "Cu", "Cu", "Cu", "Cu", "Cu", "Cu"], "cell": [[10.7304, 0.0, 0.0], [0.0, 10.7304, 0.0], [0.0, 0.0, 10.7304]], "positions": [[0.0, 0.0, 0.0], [0.0, 1.7884, 1.7884], [1.7884, 0.0, 1.7884], [1.7884, 1.7884, 0.0], [0.0, 0.0, 3.5768], [0.0, 1.7884, 5.3652], [1.7884, 0.0, 5.3652], [1.7884, 1.7884, 3.5768], [0.0, 0.0, 7.1536], [0.0, 1.7884, 8.942], [1.7884, 0.0, 8.942], [1.7884, 1.7884, 7.1536], [0.0, 3.5768, 0.0], [0.0, 5.3652, 1.7884], [1.7884, 3.5768, 1.7884], [1.7884, 5.3652, 0.0], [0.0, 3.5768, 3.5768], [0.0, 5.3652, 5.3652], [1.7884, 3.5768, 5.3652], [1.7884, 5.3652, 3.5768], [0.0, 3.5768, 7.1536], [0.0, 5.3652, 8.942], [1.7884, 3.5768, 8.942], [1.7884, 5.3652, 7.1536], [0.0, 7.1536, 0.0], [0.0, 8.942, 1.7884], [1.7884, 7.1536, 1.7884], [1.7884, 8.942, 0.0], [0.0, 7.1536, 3.5768], [0.0, 8.942, 5.3652], [1.7884, 7.1536, 5.3652], [1.7884, 8.942, 3.5768], [0.0, 7.1536, 7.1536], [0.0, 8.942, 8.942], [1.7884, 7.1536, 8.942], [1.7884, 8.942, 7.1536], [3.5768, 0.0, 0.0], [3.5768, 1.7884, 1.7884], [5.3652, 0.0, 1.7884], [5.3652, 1.7884, 0.0], [3.5768, 0.0, 3.5768], [3.5768, 1.7884, 5.3652], [5.3652, 0.0, 5.3652], [5.3652, 1.7884, 3.5768], [3.5768, 0.0, 7.1536], [3.5768, 1.7884, 8.942], [5.3652, 0.0, 8.942], [5.3652, 1.7884, 7.1536], [3.5768, 3.5768, 0.0], [3.5768, 5.3652, 1.7884], [5.3652, 3.5768, 1.7884], [5.3652, 5.3652, 0.0], [3.5768, 3.5768, 3.5768], [3.5768, 5.3652, 5.3652], [5.3652, 3.5768, 5.3652], [5.3652, 5.3652, 3.5768], [3.5768, 3.5768, 7.1536], [3.5768, 5.3652, 8.942], [5.3652, 3.5768, 8.942], [5.3652, 5.3652, 7.1536], [3.5768, 7.1536, 0.0], [3.5768, 8.942, 1.7884], [5.3652, 7.1536, 1.7884], [5.3652, 8.942, 0.0], [3.5768, 7.1536, 3.5768], [3.5768, 8.942, 5.3652], [5.3652, 7.1536, 5.3652], [5.3652, 8.942, 3.5768], [3.5768, 7.1536, 7.1536], [3.5768, 8.942, 8.942], [5.3652, 7.1536, 8.942], [5.3652, 8.942, 7.1536], [7.1536, 0.0, 0.0], [7.1536, 1.7884, 1.7884], [8.942, 0.0, 1.7884], [8.942, 1.7884, 0.0], [7.1536, 0.0, 3.5768], [7.1536, 1.7884, 5.3652], [8.942, 0.0, 5.3652], [8.942, 1.7884, 3.5768], [7.1536, 0.0, 7.1536], [7.1536, 1.7884, 8.942], [8.942, 0.0, 8.942], [8.942, 1.7884, 7.1536], [7.1536, 3.5768, 0.0], [7.1536, 5.3652, 1.7884], [8.942, 3.5768, 1.7884], [8.942, 5.3652, 0.0], [7.1536, 3.5768, 3.5768], [7.1536, 5.3652, 5.3652], [8.942, 3.5768, 5.3652], [8.942, 5.3652, 3.5768], [7.1536, 3.5768, 7.1536], [7.1536, 5.3652, 8.942], [8.942, 3.5768, 8.942], [8.942, 5.3652, 7.1536], [7.1536, 7.1536, 0.0], [7.1536, 8.942, 1.7884], [8.942, 7.1536, 1.7884], [8.942, 8.942, 0.0], [7.1536, 7.1536, 3.5768], [7.1536, 8.942, 5.3652], [8.942, 7.1536, 5.3652], [8.942, 8.942, 3.5768], [7.1536, 7.1536, 7.1536], [7.1536, 8.942, 8.942], [8.942, 7.1536, 8.942], [8.942, 8.942, 7.1536]]}, "relaxed_by_dft_angstrom": {"symbols": ["Cu", "Cu", "Cu", "Cu", "Cu", "Cu", "Cu", "Cu", "Cu", "Cu", "Cu", "Cu", "Cu", "Cu", "Cu", "Cu", "Cu", "Cu", "Cu", "Cu", "Cu", "Cu", "Cu", "Cu", "Cu", "Cu", "Cu", "Cu", "Cu", "Cu", "Cu", "Cu", "Cu", "Cu", "Cu", "Cu", "Cu", "Cu", "Cu", "Cu", "Cu", "Cu", "Cu", "Cu", "Cu", "Cu", "Cu", "Cu", "Cu", "Cu", "Cu", "Cu", "Cu", "Cu", "Cu", "Cu", "Cu", "Cu", "Cu", "Cu", "Cu", "Cu", "Cu", "Cu", "Cu", "Cu", "Cu", "Cu", "Cu", "Cu", "Cu", "Cu", "Cu", "Cu", "Cu", "Cu", "Cu", "Cu", "Cu", "Cu", "Cu", "Cu", "Cu", "Cu", "Cu", "Cu", "Cu", "Cu", "Cu", "Cu", "Cu", "Cu", "Cu", "Cu", "Cu", "Cu", "Cu", "Cu", "Cu", "Cu", "Cu", "Cu", "Cu", "Cu", "Cu", "Cu", "Cu", "Cu"], "cell": [[10.7304, 0.0, 0.0], [0.0, 10.7304, 0.0], [0.0, 0.0, 10.7304]], "positions": [[-0.0, -0.0, -0.0], [-0.0, 1.7884, 1.7884], [1.7884, -0.0, 1.7884], [1.7884, 1.7884, -0.0], [-0.0, -0.0, 3.5768], [-0.0, 1.7884, 5.3652], [1.7884, -0.0, 5.3652], [1.7884, 1.7884, 3.5768], [-0.0, -0.0, 7.1536], [-0.0, 1.7884, 8.942], [1.7884, -0.0, 8.942], [1.7884, 1.7884, 7.1536], [-0.0, 3.5768, -0.0], [-0.0, 5.3652, 1.7884], [1.7884, 3.5768, 1.7884], [1.7884, 5.3652, -0.0], [-0.0, 3.5768, 3.5768], [-0.0, 5.3652, 5.3652], [1.7884, 3.5768, 5.3652], [1.7884, 5.3652, 3.5768], [-0.0, 3.5768, 7.1536], [-0.0, 5.3652, 8.942], [1.7884, 3.5768, 8.942], [1.7884, 5.3652, 7.1536], [-0.0, 7.1536, -0.0], [-0.0, 8.942, 1.7884], [1.7884, 7.1536, 1.7884], [1.7884, 8.942, -0.0], [-0.0, 7.1536, 3.5768], [-0.0, 8.942, 5.3652], [1.7884, 7.1536, 5.3652], [1.7884, 8.942, 3.5768], [-0.0, 7.1536, 7.1536], [-0.0, 8.942, 8.942], [1.7884, 7.1536, 8.942], [1.7884, 8.942, 7.1536], [3.5768, -0.0, -0.0], [3.5768, 1.7884, 1.7884], [5.3652, -0.0, 1.7884], [5.3652, 1.7884, -0.0], [3.5768, -0.0, 3.5768], [3.5768, 1.7884, 5.3652], [5.3652, -0.0, 5.3652], [5.3652, 1.7884, 3.5768], [3.5768, -0.0, 7.1536], [3.5768, 1.7884, 8.942], [5.3652, -0.0, 8.942], [5.3652, 1.7884, 7.1536], [3.5768, 3.5768, -0.0], [3.5768, 5.3652, 1.7884], [5.3652, 3.5768, 1.7884], [5.3652, 5.3652, -0.0], [3.5768, 3.5768, 3.5768], [3.5768, 5.3652, 5.3652], [5.3652, 3.5768, 5.3652], [5.3652, 5.3652, 3.5768], [3.5768, 3.5768, 7.1536], [3.5768, 5.3652, 8.942], [5.3652, 3.5768, 8.942], [5.3652, 5.3652, 7.1536], [3.5768, 7.1536, -0.0], [3.5768, 8.942, 1.7884], [5.3652, 7.1536, 1.7884], [5.3652, 8.942, -0.0], [3.5768, 7.1536, 3.5768], [3.5768, 8.942, 5.3652], [5.3652, 7.1536, 5.3652], [5.3652, 8.942, 3.5768], [3.5768, 7.1536, 7.1536], [3.5768, 8.942, 8.942], [5.3652, 7.1536, 8.942], [5.3652, 8.942, 7.1536], [7.1536, -0.0, -0.0], [7.1536, 1.7884, 1.7884], [8.942, -0.0, 1.7884], [8.942, 1.7884, -0.0], [7.1536, -0.0, 3.5768], [7.1536, 1.7884, 5.3652], [8.942, -0.0, 5.3652], [8.942, 1.7884, 3.5768], [7.1536, -0.0, 7.1536], [7.1536, 1.7884, 8.942], [8.942, -0.0, 8.942], [8.942, 1.7884, 7.1536], [7.1536, 3.5768, -0.0], [7.1536, 5.3652, 1.7884], [8.942, 3.5768, 1.7884], [8.942, 5.3652, -0.0], [7.1536, 3.5768, 3.5768], [7.1536, 5.3652, 5.3652], [8.942, 3.5768, 5.3652], [8.942, 5.3652, 3.5768], [7.1536, 3.5768, 7.1536], [7.1536, 5.3652, 8.942], [8.942, 3.5768, 8.942], [8.942, 5.3652, 7.1536], [7.1536, 7.1536, -0.0], [7.1536, 8.942, 1.7884], [8.942, 7.1536, 1.7884], [8.942, 8.942, -0.0], [7.1536, 7.1536, 3.5768], [7.1536, 8.942, 5.3652], [8.942, 7.1536, 5.3652], [8.942, 8.942, 3.5768], [7.1536, 7.1536, 7.1536], [7.1536, 8.942, 8.942], [8.942, 7.1536, 8.942], [8.942, 8.942, 7.1536]]}}, {"cell": "grain with one As", "site": "in place of one Cu, 12 neighbours at 2.57 Å and the next at 3.60", "energy_from_the_grain_eV": 0.0, "dft_version": "0.2.0", "k_mesh": [6, 6, 6], "energy_eV": -714406.4201330265, "stress_GPa": [[-0.7002, -0.0, -0.0], [-0.0, -0.7002, -0.0], [-0.0, -0.0, -0.7002]], "total_site_moment_bohr_magnetons": 0.0, "start_made_by": "relaxation in the learned potential PET-OMat", "start_angstrom": {"symbols": ["As", "Cu", "Cu", "Cu", "Cu", "Cu", "Cu", "Cu", "Cu", "Cu", "Cu", "Cu", "Cu", "Cu", "Cu", "Cu", "Cu", "Cu", "Cu", "Cu", "Cu", "Cu", "Cu", "Cu", "Cu", "Cu", "Cu", "Cu", "Cu", "Cu", "Cu", "Cu", "Cu", "Cu", "Cu", "Cu", "Cu", "Cu", "Cu", "Cu", "Cu", "Cu", "Cu", "Cu", "Cu", "Cu", "Cu", "Cu", "Cu", "Cu", "Cu", "Cu", "Cu", "Cu", "Cu", "Cu", "Cu", "Cu", "Cu", "Cu", "Cu", "Cu", "Cu", "Cu", "Cu", "Cu", "Cu", "Cu", "Cu", "Cu", "Cu", "Cu", "Cu", "Cu", "Cu", "Cu", "Cu", "Cu", "Cu", "Cu", "Cu", "Cu", "Cu", "Cu", "Cu", "Cu", "Cu", "Cu", "Cu", "Cu", "Cu", "Cu", "Cu", "Cu", "Cu", "Cu", "Cu", "Cu", "Cu", "Cu", "Cu", "Cu", "Cu", "Cu", "Cu", "Cu", "Cu", "Cu"], "cell": [[10.7304, 0.0, 0.0], [0.0, 10.7304, 0.0], [0.0, 0.0, 10.7304]], "positions": [[0.001142, 0.002503, 0.005775], [0.001142, 1.818921, 1.822193], [1.817559, 0.002503, 1.822193], [1.817559, 1.818921, 0.005775], [0.001142, 0.002503, 3.608979], [0.001142, 1.798712, 5.370975], [1.79735, 0.002503, 5.370975], [1.794943, 1.796304, 3.590262], [0.001142, 0.002503, 7.132971], [0.001142, 1.818921, 8.919758], [1.817559, 0.002503, 8.919758], [1.794943, 1.796304, 7.151688], [0.001142, 3.605707, 0.005775], [0.001142, 5.367703, 1.801984], [1.794943, 3.58699, 1.799576], [1.79735, 5.367703, 0.005775], [0.001142, 3.585523, 3.588795], [0.001142, 5.367703, 5.370975], [1.793056, 3.583044, 5.370975], [1.793056, 5.367703, 3.586316], [0.001142, 3.585523, 7.153156], [0.001142, 5.367703, 8.939966], [1.794943, 3.58699, 8.942374], [1.793056, 5.367703, 7.155634], [0.001142, 7.129699, 0.005775], [0.001142, 8.916486, 1.822193], [1.794943, 7.148416, 1.799576], [1.817559, 8.916486, 0.005775], [0.001142, 7.149884, 3.588795], [0.001142, 8.936694, 5.370975], [1.793056, 7.152362, 5.370975], [1.794943, 8.939102, 3.590262], [0.001142, 7.149884, 7.153156], [0.001142, 8.916486, 8.919758], [1.794943, 7.148416, 8.942374], [1.794943, 8.939102, 7.151688], [3.604346, 0.002503, 0.005775], [3.585628, 1.796304, 1.799576], [5.366342, 0.002503, 1.801984], [5.366342, 1.798712, 0.005775], [3.584161, 0.002503, 3.588795], [3.581682, 1.794417, 5.370975], [5.366342, 0.002503, 5.370975], [5.366342, 1.794417, 3.586316], [3.584161, 0.002503, 7.153156], [3.585628, 1.796304, 8.942374], [5.366342, 0.002503, 8.939966], [5.366342, 1.794417, 7.155634], [3.584161, 3.585523, 0.005775], [3.581682, 5.367703, 1.797689], [5.366342, 3.583044, 1.797689], [5.366342, 5.367703, 0.005775], [3.581579, 3.582941, 3.586213], [3.580499, 5.367703, 5.370975], [5.366342, 3.58186, 5.370975], [5.366342, 5.367703, 3.585132], [3.581579, 3.582941, 7.155738], [3.581682, 5.367703, 8.944261], [5.366342, 3.583044, 8.944261], [5.366342, 5.367703, 7.156818], [3.584161, 7.149884, 0.005775], [3.585628, 8.939102, 1.799576], [5.366342, 7.152362, 1.797689], [5.366342, 8.936694, 0.005775], [3.581579, 7.152466, 3.586213], [3.581682, 8.940989, 5.370975], [5.366342, 7.153546, 5.370975], [5.366342, 8.940989, 3.586316], [3.581579, 7.152466, 7.155738], [3.585628, 8.939102, 8.942374], [5.366342, 7.152362, 8.944261], [5.366342, 8.940989, 7.155634], [7.128338, 0.002503, 0.005775], [7.147055, 1.796304, 1.799576], [8.915124, 0.002503, 1.822193], [8.915124, 1.818921, 0.005775], [7.148522, 0.002503, 3.588795], [7.151001, 1.794417, 5.370975], [8.935333, 0.002503, 5.370975], [8.93774, 1.796304, 3.590262], [7.148522, 0.002503, 7.153156], [7.147055, 1.796304, 8.942374], [8.915124, 0.002503, 8.919758], [8.93774, 1.796304, 7.151688], [7.148522, 3.585523, 0.005775], [7.151001, 5.367703, 1.797689], [8.93774, 3.58699, 1.799576], [8.935333, 5.367703, 0.005775], [7.151104, 3.582941, 3.586213], [7.152184, 5.367703, 5.370975], [8.939627, 3.583044, 5.370975], [8.939627, 5.367703, 3.586316], [7.151104, 3.582941, 7.155738], [7.151001, 5.367703, 8.944261], [8.93774, 3.58699, 8.942374], [8.939627, 5.367703, 7.155634], [7.148522, 7.149884, 0.005775], [7.147055, 8.939102, 1.799576], [8.93774, 7.148416, 1.799576], [8.915124, 8.916486, 0.005775], [7.151104, 7.152466, 3.586213], [7.151001, 8.940989, 5.370975], [8.939627, 7.152362, 5.370975], [8.93774, 8.939102, 3.590262], [7.151104, 7.152466, 7.155738], [7.147055, 8.939102, 8.942374], [8.93774, 7.148416, 8.942374], [8.93774, 8.939102, 7.151688]]}, "relaxed_by_dft_angstrom": {"symbols": ["As", "Cu", "Cu", "Cu", "Cu", "Cu", "Cu", "Cu", "Cu", "Cu", "Cu", "Cu", "Cu", "Cu", "Cu", "Cu", "Cu", "Cu", "Cu", "Cu", "Cu", "Cu", "Cu", "Cu", "Cu", "Cu", "Cu", "Cu", "Cu", "Cu", "Cu", "Cu", "Cu", "Cu", "Cu", "Cu", "Cu", "Cu", "Cu", "Cu", "Cu", "Cu", "Cu", "Cu", "Cu", "Cu", "Cu", "Cu", "Cu", "Cu", "Cu", "Cu", "Cu", "Cu", "Cu", "Cu", "Cu", "Cu", "Cu", "Cu", "Cu", "Cu", "Cu", "Cu", "Cu", "Cu", "Cu", "Cu", "Cu", "Cu", "Cu", "Cu", "Cu", "Cu", "Cu", "Cu", "Cu", "Cu", "Cu", "Cu", "Cu", "Cu", "Cu", "Cu", "Cu", "Cu", "Cu", "Cu", "Cu", "Cu", "Cu", "Cu", "Cu", "Cu", "Cu", "Cu", "Cu", "Cu", "Cu", "Cu", "Cu", "Cu", "Cu", "Cu", "Cu", "Cu", "Cu", "Cu"], "cell": [[10.7304, 0.0, 0.0], [0.0, 10.7304, 0.0], [0.0, 0.0, 10.7304]], "positions": [[0.001142, 0.002503, 0.005775], [0.001142, 1.818921, 1.822193], [1.817559, 0.002503, 1.822193], [1.817559, 1.818921, 0.005775], [0.001142, 0.002503, 3.608979], [0.001142, 1.798712, 5.370975], [1.797351, 0.002503, 5.370975], [1.794943, 1.796304, 3.590262], [0.001142, 0.002503, 7.132971], [0.001142, 1.818921, 8.919758], [1.817559, 0.002503, 8.919758], [1.794943, 1.796304, 7.151688], [0.001142, 3.605707, 0.005775], [0.001142, 5.367703, 1.801984], [1.794943, 3.58699, 1.799576], [1.797351, 5.367703, 0.005775], [0.001142, 3.585523, 3.588795], [0.001142, 5.367703, 5.370975], [1.793056, 3.583044, 5.370975], [1.793056, 5.367703, 3.586316], [0.001142, 3.585523, 7.153156], [0.001142, 5.367703, 8.939966], [1.794943, 3.58699, 8.942374], [1.793056, 5.367703, 7.155634], [0.001142, 7.129699, 0.005775], [0.001142, 8.916486, 1.822193], [1.794943, 7.148416, 1.799576], [1.817559, 8.916486, 0.005775], [0.001142, 7.149884, 3.588795], [0.001142, 8.936694, 5.370975], [1.793056, 7.152362, 5.370975], [1.794943, 8.939102, 3.590262], [0.001142, 7.149884, 7.153156], [0.001142, 8.916486, 8.919758], [1.794943, 7.148416, 8.942374], [1.794943, 8.939102, 7.151688], [3.604346, 0.002503, 0.005775], [3.585629, 1.796304, 1.799576], [5.366342, 0.002503, 1.801984], [5.366342, 1.798712, 0.005775], [3.584161, 0.002503, 3.588795], [3.581683, 1.794417, 5.370975], [5.366342, 0.002503, 5.370975], [5.366342, 1.794417, 3.586316], [3.584161, 0.002503, 7.153156], [3.585629, 1.796304, 8.942374], [5.366342, 0.002503, 8.939966], [5.366342, 1.794417, 7.155634], [3.584161, 3.585523, 0.005775], [3.581683, 5.367703, 1.797689], [5.366342, 3.583044, 1.797689], [5.366342, 5.367703, 0.005775], [3.581579, 3.582941, 3.586213], [3.580499, 5.367703, 5.370975], [5.366342, 3.58186, 5.370975], [5.366342, 5.367703, 3.585132], [3.581579, 3.582941, 7.155738], [3.581683, 5.367703, 8.944261], [5.366342, 3.583044, 8.944261], [5.366342, 5.367703, 7.156818], [3.584161, 7.149884, 0.005775], [3.585629, 8.939102, 1.799576], [5.366342, 7.152362, 1.797689], [5.366342, 8.936694, 0.005775], [3.581579, 7.152466, 3.586213], [3.581683, 8.940989, 5.370975], [5.366342, 7.153546, 5.370975], [5.366342, 8.940989, 3.586316], [3.581579, 7.152466, 7.155738], [3.585629, 8.939102, 8.942374], [5.366342, 7.152362, 8.944261], [5.366342, 8.940989, 7.155634], [7.128338, 0.002503, 0.005775], [7.147055, 1.796304, 1.799576], [8.915124, 0.002503, 1.822193], [8.915124, 1.818921, 0.005775], [7.148522, 0.002503, 3.588795], [7.151001, 1.794417, 5.370975], [8.935333, 0.002503, 5.370975], [8.937741, 1.796304, 3.590262], [7.148522, 0.002503, 7.153156], [7.147055, 1.796304, 8.942374], [8.915124, 0.002503, 8.919758], [8.937741, 1.796304, 7.151688], [7.148522, 3.585523, 0.005775], [7.151001, 5.367703, 1.797689], [8.937741, 3.58699, 1.799576], [8.935333, 5.367703, 0.005775], [7.151104, 3.582941, 3.586213], [7.152185, 5.367703, 5.370975], [8.939628, 3.583044, 5.370975], [8.939628, 5.367703, 3.586316], [7.151104, 3.582941, 7.155738], [7.151001, 5.367703, 8.944261], [8.937741, 3.58699, 8.942374], [8.939628, 5.367703, 7.155634], [7.148522, 7.149884, 0.005775], [7.147055, 8.939102, 1.799576], [8.937741, 7.148416, 1.799576], [8.915124, 8.916486, 0.005775], [7.151104, 7.152466, 3.586213], [7.151001, 8.940989, 5.370975], [8.939628, 7.152362, 5.370975], [8.937741, 8.939102, 3.590262], [7.151104, 7.152466, 7.155738], [7.147055, 8.939102, 8.942374], [8.937741, 7.148416, 8.942374], [8.937741, 8.939102, 7.151688]]}}, {"cell": "clean Σ5(210) tilt boundary", "dft_version": "0.2.0", "k_mesh": [5, 4, 2], "energy_eV": -583541.2245810655, "stress_GPa": [[1.6863, 0.0022, -0.0422], [0.0022, 2.2322, -0.0148], [-0.0422, -0.0148, 0.4077]], "total_site_moment_bohr_magnetons": 0.0, "start_made_by": "relaxation in the learned potential PET-OMat", "start_angstrom": {"symbols": ["Cu", "Cu", "Cu", "Cu", "Cu", "Cu", "Cu", "Cu", "Cu", "Cu", "Cu", "Cu", "Cu", "Cu", "Cu", "Cu", "Cu", "Cu", "Cu", "Cu", "Cu", "Cu", "Cu", "Cu", "Cu", "Cu", "Cu", "Cu", "Cu", "Cu", "Cu", "Cu", "Cu", "Cu", "Cu", "Cu", "Cu", "Cu", "Cu", "Cu", "Cu", "Cu", "Cu", "Cu", "Cu", "Cu", "Cu", "Cu", "Cu", "Cu", "Cu", "Cu", "Cu", "Cu", "Cu", "Cu", "Cu", "Cu", "Cu", "Cu", "Cu", "Cu", "Cu", "Cu", "Cu", "Cu", "Cu", "Cu", "Cu", "Cu", "Cu", "Cu", "Cu", "Cu", "Cu", "Cu", "Cu", "Cu", "Cu", "Cu", "Cu", "Cu", "Cu", "Cu", "Cu", "Cu", "Cu", "Cu"], "cell": [[7.1536, 0.0, 0.0], [0.0, 7.997968, -0.0], [1.758593, 0.866447, 18.300013]], "positions": [[3.562939, 0.94351, 14.136372], [5.345896, 2.512504, 15.267033], [3.558247, 4.099285, 15.811182], [3.557075, 1.659672, 16.693875], [5.344671, 3.305756, 17.542357], [7.162472, 0.019972, 0.011272], [1.796867, 1.599619, 0.7802], [3.584463, 3.245703, 1.628682], [3.583291, 0.806091, 2.511375], [1.795642, 2.392871, 3.055524], [1.790199, 7.960849, 4.186185], [5.35631, 2.478692, 12.999108], [3.5673, 4.066663, 12.468196], [3.568505, 1.630725, 11.571535], [5.35801, 3.269943, 10.727348], [1.781552, 0.850951, 9.980081], [3.570769, 2.452688, 9.161279], [5.359986, 4.054424, 8.342476], [1.783528, 1.635432, 7.595209], [3.573033, 3.27465, 6.751022], [3.574239, 0.838712, 5.854361], [1.785228, 2.426683, 5.32345], [5.351339, 4.942494, 14.136372], [7.134296, 6.511488, 15.267033], [5.346647, 8.098268, 15.811182], [5.345475, 5.658656, 16.693875], [7.133071, 7.30474, 17.542357], [1.797272, 4.018956, 0.011272], [3.585267, 5.598603, 0.7802], [5.372863, 7.244687, 1.628682], [5.371691, 4.805074, 2.511375], [3.584042, 6.391855, 3.055524], [3.578599, 3.961865, 4.186185], [7.14471, 6.477676, 12.999108], [5.3557, 8.065647, 12.468196], [5.356905, 5.629709, 11.571535], [7.14641, 7.268927, 10.727348], [3.569952, 4.849935, 9.980081], [5.359169, 6.451671, 9.161279], [7.148386, 8.053408, 8.342476], [3.571928, 5.634416, 7.595209], [5.361433, 7.273634, 6.751022], [5.362639, 4.837696, 5.854361], [3.573628, 6.425667, 5.32345], [7.139739, 0.94351, 14.136372], [1.769096, 2.512504, 15.267033], [7.135047, 4.099285, 15.811182], [7.133875, 1.659672, 16.693875], [1.767871, 3.305756, 17.542357], [3.585672, 0.019972, 0.011272], [5.373667, 1.599619, 0.7802], [7.161263, 3.245703, 1.628682], [7.160091, 0.806091, 2.511375], [5.372442, 2.392871, 3.055524], [5.366999, 7.960849, 4.186185], [1.77951, 2.478692, 12.999108], [7.1441, 4.066663, 12.468196], [7.145305, 1.630725, 11.571535], [1.78121, 3.269943, 10.727348], [5.358352, 0.850951, 9.980081], [7.147569, 2.452688, 9.161279], [1.783186, 4.054424, 8.342476], [5.360328, 1.635432, 7.595209], [7.149833, 3.27465, 6.751022], [7.151039, 0.838712, 5.854361], [5.362028, 2.426683, 5.32345], [1.774539, 4.942494, 14.136372], [3.557496, 6.511488, 15.267033], [1.769847, 8.098268, 15.811182], [1.768675, 5.658656, 16.693875], [3.556271, 7.30474, 17.542357], [5.374072, 4.018956, 0.011272], [7.162067, 5.598603, 0.7802], [1.796063, 7.244687, 1.628682], [1.794891, 4.805074, 2.511375], [7.160842, 6.391855, 3.055524], [7.155399, 3.961865, 4.186185], [3.56791, 6.477676, 12.999108], [1.7789, 8.065647, 12.468196], [1.780105, 5.629709, 11.571535], [3.56961, 7.268927, 10.727348], [7.146752, 4.849935, 9.980081], [1.782369, 6.451671, 9.161279], [3.571586, 8.053408, 8.342476], [7.148728, 5.634416, 7.595209], [1.784633, 7.273634, 6.751022], [1.785839, 4.837696, 5.854361], [7.150428, 6.425667, 5.32345]]}, "relaxed_by_dft_angstrom": {"symbols": ["Cu", "Cu", "Cu", "Cu", "Cu", "Cu", "Cu", "Cu", "Cu", "Cu", "Cu", "Cu", "Cu", "Cu", "Cu", "Cu", "Cu", "Cu", "Cu", "Cu", "Cu", "Cu", "Cu", "Cu", "Cu", "Cu", "Cu", "Cu", "Cu", "Cu", "Cu", "Cu", "Cu", "Cu", "Cu", "Cu", "Cu", "Cu", "Cu", "Cu", "Cu", "Cu", "Cu", "Cu", "Cu", "Cu", "Cu", "Cu", "Cu", "Cu", "Cu", "Cu", "Cu", "Cu", "Cu", "Cu", "Cu", "Cu", "Cu", "Cu", "Cu", "Cu", "Cu", "Cu", "Cu", "Cu", "Cu", "Cu", "Cu", "Cu", "Cu", "Cu", "Cu", "Cu", "Cu", "Cu", "Cu", "Cu", "Cu", "Cu", "Cu", "Cu", "Cu", "Cu", "Cu", "Cu", "Cu", "Cu"], "cell": [[7.1536, 0.0, 0.0], [0.0, 7.997968, 0.0], [1.758593, 0.866447, 18.300013]], "positions": [[3.562939, 0.94351, 14.136372], [5.345896, 2.512504, 15.267033], [3.558247, 4.099284, 15.811182], [3.557075, 1.659672, 16.693875], [5.344671, 3.305756, 17.542357], [7.162473, 0.019972, 0.011272], [1.796867, 1.599619, 0.7802], [3.584463, 3.245703, 1.628682], [3.583291, 0.806091, 2.511375], [1.795642, 2.392871, 3.055524], [1.790199, 7.960849, 4.186185], [5.35631, 2.478692, 12.999108], [3.5673, 4.066663, 12.468196], [3.568505, 1.630725, 11.571535], [5.35801, 3.269943, 10.727348], [1.781552, 0.850951, 9.980081], [3.570769, 2.452687, 9.161279], [5.359986, 4.054424, 8.342476], [1.783528, 1.635432, 7.595209], [3.573033, 3.27465, 6.751022], [3.574239, 0.838712, 5.854361], [1.785228, 2.426683, 5.32345], [5.351339, 4.942494, 14.136372], [7.134296, 6.511488, 15.267033], [5.346647, 8.098268, 15.811182], [5.345475, 5.658656, 16.693875], [7.133071, 7.30474, 17.542357], [1.797273, 4.018956, 0.011272], [3.585267, 5.598603, 0.7802], [5.372863, 7.244687, 1.628682], [5.371691, 4.805075, 2.511375], [3.584042, 6.391855, 3.055524], [3.578599, 3.961865, 4.186185], [7.14471, 6.477676, 12.999108], [5.3557, 8.065647, 12.468196], [5.356905, 5.629709, 11.571535], [7.14641, 7.268927, 10.727348], [3.569952, 4.849935, 9.980081], [5.359169, 6.451672, 9.161279], [7.148386, 8.053408, 8.342476], [3.571928, 5.634416, 7.595209], [5.361433, 7.273634, 6.751022], [5.362639, 4.837696, 5.854361], [3.573628, 6.425667, 5.32345], [7.139739, 0.94351, 14.136372], [1.769096, 2.512504, 15.267033], [7.135047, 4.099284, 15.811182], [7.133875, 1.659672, 16.693875], [1.767871, 3.305756, 17.542357], [3.585673, 0.019972, 0.011272], [5.373667, 1.599619, 0.7802], [7.161263, 3.245703, 1.628682], [7.160091, 0.806091, 2.511375], [5.372442, 2.392871, 3.055524], [5.366999, 7.960849, 4.186185], [1.77951, 2.478692, 12.999108], [7.1441, 4.066663, 12.468196], [7.145305, 1.630725, 11.571535], [1.78121, 3.269943, 10.727348], [5.358352, 0.850951, 9.980081], [7.147569, 2.452687, 9.161279], [1.783186, 4.054424, 8.342476], [5.360328, 1.635432, 7.595209], [7.149833, 3.27465, 6.751022], [7.151039, 0.838712, 5.854361], [5.362028, 2.426683, 5.32345], [1.774539, 4.942494, 14.136372], [3.557496, 6.511488, 15.267033], [1.769847, 8.098268, 15.811182], [1.768675, 5.658656, 16.693875], [3.556271, 7.30474, 17.542357], [5.374073, 4.018956, 0.011272], [7.162067, 5.598603, 0.7802], [1.796063, 7.244687, 1.628682], [1.794891, 4.805075, 2.511375], [7.160842, 6.391855, 3.055524], [7.155399, 3.961865, 4.186185], [3.56791, 6.477676, 12.999108], [1.7789, 8.065647, 12.468196], [1.780105, 5.629709, 11.571535], [3.56961, 7.268927, 10.727348], [7.146752, 4.849935, 9.980081], [1.782369, 6.451672, 9.161279], [3.571586, 8.053408, 8.342476], [7.148728, 5.634416, 7.595209], [1.784633, 7.273634, 6.751022], [1.785839, 4.837696, 5.854361], [7.150428, 6.425667, 5.32345]]}}, {"cell": "Σ5(210) tilt boundary with one As", "site": "in place of one Cu, 0.0 Å from site 1, with like sites only 2.27 Å apart, 10 neighbours at 2.27–2.77 Å and the next at 3.49", "energy_from_the_grain_eV": -0.862, "k_mesh": [5, 4, 2], "energy_eV": -581775.1328249795, "stress_GPa": [[1.1478, -0.0132, -0.0638], [-0.0132, 1.5498, 0.077], [-0.0638, 0.077, -0.5632]], "total_site_moment_bohr_magnetons": 0.0, "start_made_by": "relaxation in the learned potential PET-OMat", "start_angstrom": {"symbols": ["Cu", "Cu", "Cu", "Cu", "Cu", "Cu", "Cu", "Cu", "Cu", "Cu", "Cu", "Cu", "Cu", "Cu", "Cu", "Cu", "Cu", "Cu", "Cu", "Cu", "Cu", "Cu", "Cu", "As", "Cu", "Cu", "Cu", "Cu", "Cu", "Cu", "Cu", "Cu", "Cu", "Cu", "Cu", "Cu", "Cu", "Cu", "Cu", "Cu", "Cu", "Cu", "Cu", "Cu", "Cu", "Cu", "Cu", "Cu", "Cu", "Cu", "Cu", "Cu", "Cu", "Cu", "Cu", "Cu", "Cu", "Cu", "Cu", "Cu", "Cu", "Cu", "Cu", "Cu", "Cu", "Cu", "Cu", "Cu", "Cu", "Cu", "Cu", "Cu", "Cu", "Cu", "Cu", "Cu", "Cu", "Cu", "Cu", "Cu", "Cu", "Cu", "Cu", "Cu", "Cu", "Cu", "Cu", "Cu"], "cell": [[7.1536, 0.0, 0.0], [0.0, 7.997968, 0.0], [1.758593, 0.866447, 18.300013]], "positions": [[3.563395, 0.93396, 14.134253], [5.323957, 2.510624, 15.273202], [3.557794, 4.094541, 15.861782], [3.557234, 1.648016, 16.719912], [5.34149, 3.29756, 17.562185], [7.166369, 0.020507, 0.039898], [1.796785, 1.595259, 0.80324], [3.580521, 3.244816, 1.645311], [3.582535, 0.809292, 2.536708], [1.795399, 2.396531, 3.069339], [1.789731, 7.965694, 4.199454], [5.3426, 2.484558, 12.99617], [3.567863, 4.069121, 12.409191], [3.568603, 1.635243, 11.553661], [5.359056, 3.273834, 10.717936], [1.779376, 0.85559, 9.971439], [3.570936, 2.459694, 9.155797], [5.361053, 4.062753, 8.338039], [1.782731, 1.643797, 7.596535], [3.573422, 3.284945, 6.753925], [3.575221, 0.849712, 5.855994], [1.785773, 2.436624, 5.332487], [5.271083, 4.867554, 14.10526], [7.132447, 6.502438, 15.281563], [5.330014, 8.115883, 15.830327], [5.335493, 5.646924, 16.719637], [7.133021, 7.322398, 17.584915], [1.797097, 4.017979, 0.032575], [3.582104, 5.594899, 0.80611], [5.372937, 7.244476, 1.649833], [5.371447, 4.807488, 2.536338], [3.583483, 6.394868, 3.071954], [3.579794, 3.964707, 4.197427], [7.145185, 6.485791, 13.008201], [5.347534, 8.079994, 12.44327], [5.36212, 5.636959, 11.56035], [7.146303, 7.269863, 10.733908], [3.569954, 4.857771, 9.963985], [5.360295, 6.459359, 9.156651], [7.1485, 8.059846, 8.344916], [3.571766, 5.6429, 7.594168], [5.361826, 7.283811, 6.75376], [5.362939, 4.849262, 5.854425], [3.573193, 6.437726, 5.333683], [7.14024, 1.038813, 14.11595], [1.791272, 2.511203, 15.273555], [7.134692, 4.066498, 15.805567], [7.133565, 1.690977, 16.716802], [1.770677, 3.297493, 17.562548], [3.581685, 0.020195, 0.040305], [5.373371, 1.592074, 0.802082], [7.16453, 3.244482, 1.645123], [7.160282, 0.809382, 2.536677], [5.372125, 2.396238, 3.066087], [5.367629, 7.962994, 4.19599], [1.793232, 2.483621, 12.996319], [7.144332, 4.060844, 12.448473], [7.145357, 1.636301, 11.565665], [1.779956, 3.273583, 10.717569], [5.360843, 0.855796, 9.971466], [7.147427, 2.459128, 9.159148], [1.78194, 4.063006, 8.337513], [5.361146, 1.64349, 7.595547], [7.149535, 3.284067, 6.752811], [7.15025, 0.849634, 5.857589], [5.361933, 2.437132, 5.330536], [1.856382, 4.867112, 14.102738], [3.556214, 6.504614, 15.268503], [1.78526, 8.116131, 15.830761], [1.777274, 5.646512, 16.718993], [3.556033, 7.297854, 17.561956], [5.37382, 4.004544, 0.050284], [7.164515, 5.594663, 0.806037], [1.795573, 7.244872, 1.651998], [1.794546, 4.807597, 2.537416], [7.160744, 6.394701, 3.072729], [7.154443, 3.96408, 4.197113], [3.568232, 6.482851, 12.990623], [1.787683, 8.07949, 12.44237], [1.775247, 5.636536, 11.560506], [3.569756, 7.271936, 10.717567], [7.146918, 4.854645, 9.972674], [1.781083, 6.459278, 9.156745], [3.571878, 8.061658, 8.339835], [7.148831, 5.64275, 7.597493], [1.784378, 7.284426, 6.754499], [1.785689, 4.848282, 5.852879], [7.151302, 6.436617, 5.334941]]}, "relaxed_by_dft_angstrom": {"symbols": ["Cu", "Cu", "Cu", "Cu", "Cu", "Cu", "Cu", "Cu", "Cu", "Cu", "Cu", "Cu", "Cu", "Cu", "Cu", "Cu", "Cu", "Cu", "Cu", "Cu", "Cu", "Cu", "Cu", "As", "Cu", "Cu", "Cu", "Cu", "Cu", "Cu", "Cu", "Cu", "Cu", "Cu", "Cu", "Cu", "Cu", "Cu", "Cu", "Cu", "Cu", "Cu", "Cu", "Cu", "Cu", "Cu", "Cu", "Cu", "Cu", "Cu", "Cu", "Cu", "Cu", "Cu", "Cu", "Cu", "Cu", "Cu", "Cu", "Cu", "Cu", "Cu", "Cu", "Cu", "Cu", "Cu", "Cu", "Cu", "Cu", "Cu", "Cu", "Cu", "Cu", "Cu", "Cu", "Cu", "Cu", "Cu", "Cu", "Cu", "Cu", "Cu", "Cu", "Cu", "Cu", "Cu", "Cu", "Cu"], "cell": [[7.1536, 0.0, 0.0], [0.0, 7.997968, 0.0], [1.758593, 0.866447, 18.300013]], "positions": [[3.56389, 0.927043, 14.134627], [5.332925, 2.506255, 15.27454], [3.558578, 4.092133, 15.861902], [3.556776, 1.647349, 16.714709], [5.340731, 3.298236, 17.561581], [7.165361, 0.017587, 0.041601], [1.796481, 1.596052, 0.80013], [3.579512, 3.245913, 1.648101], [3.583542, 0.814775, 2.526073], [1.794088, 2.400204, 3.069053], [1.788883, 7.973454, 4.198817], [5.350597, 2.479927, 13.000994], [3.56746, 4.065522, 12.418183], [3.568454, 1.636753, 11.561288], [5.357386, 3.270457, 10.719971], [1.780216, 0.853464, 9.972315], [3.571015, 2.458144, 9.156612], [5.361141, 4.061771, 8.337439], [1.782484, 1.647655, 7.597428], [3.573708, 3.287742, 6.751664], [3.574294, 0.852516, 5.86703], [1.786428, 2.440751, 5.32931], [5.279386, 4.86185, 14.107306], [7.132198, 6.498739, 15.271623], [5.331946, 8.110419, 15.850837], [5.338412, 5.648528, 16.719801], [7.133745, 7.317909, 17.584033], [1.796598, 4.018266, 0.028778], [3.583783, 5.59664, 0.805628], [5.372394, 7.244329, 1.651678], [5.3721, 4.814392, 2.52564], [3.581131, 6.398741, 3.074563], [3.579691, 3.976277, 4.198017], [7.14465, 6.483328, 13.000375], [5.346147, 8.075185, 12.429734], [5.360336, 5.634098, 11.557258], [7.145831, 7.265777, 10.728768], [3.570561, 4.85467, 9.964268], [5.359012, 6.459725, 9.153532], [7.14767, 8.06051, 8.34219], [3.572242, 5.64583, 7.595351], [5.361608, 7.286483, 6.750514], [5.363634, 4.85185, 5.866799], [3.574804, 6.440067, 5.332671], [7.140688, 1.020023, 14.117532], [1.783261, 2.507923, 15.273418], [7.134604, 4.062954, 15.83645], [7.134945, 1.688888, 16.721464], [1.77146, 3.298017, 17.561401], [3.582744, 0.018671, 0.042132], [5.373048, 1.594473, 0.80321], [7.165222, 3.246539, 1.646325], [7.158979, 0.814993, 2.521626], [5.372558, 2.405806, 3.067212], [5.36858, 7.973691, 4.193702], [1.784979, 2.479789, 13.000102], [7.144345, 4.059087, 12.426328], [7.145156, 1.631744, 11.566637], [1.782008, 3.269605, 10.718634], [5.359465, 0.85398, 9.973215], [7.147791, 2.459065, 9.162026], [1.782611, 4.061982, 8.336398], [5.361581, 1.648001, 7.597635], [7.149565, 3.285077, 6.750585], [7.150502, 0.851839, 5.869569], [5.361212, 2.437401, 5.328176], [1.848562, 4.862491, 14.106642], [3.558439, 6.501518, 15.265903], [1.784885, 8.110266, 15.846848], [1.77536, 5.648662, 16.718004], [3.555664, 7.295975, 17.560923], [5.374277, 4.002352, 0.058614], [7.162857, 5.59712, 0.805217], [1.79577, 7.24563, 1.654143], [1.792936, 4.811325, 2.523496], [7.162779, 6.400433, 3.074792], [7.153672, 3.975129, 4.197024], [3.5676, 6.476123, 12.989389], [1.788822, 8.075212, 12.429584], [1.776341, 5.633787, 11.556017], [3.570133, 7.269021, 10.717007], [7.146354, 4.852842, 9.968029], [1.782345, 6.460625, 9.153147], [3.571918, 8.062737, 8.33729], [7.148465, 5.646005, 7.597041], [1.784104, 7.286958, 6.749887], [1.784838, 4.853829, 5.86275], [7.148946, 6.438764, 5.333441]]}}, {"cell": "Σ5(210) tilt boundary with one As", "site": "in place of one Cu, 0.0 Å from site 3, 12 neighbours at 2.63–2.75 Å and the next at 3.58", "energy_from_the_grain_eV": -0.527, "k_mesh": [5, 4, 2], "energy_eV": -581774.7942619319, "stress_GPa": [[1.1654, -0.0124, -0.0505], [-0.0124, 1.5557, 0.0082], [-0.0505, 0.0082, -0.6602]], "total_site_moment_bohr_magnetons": 0.0, "start_made_by": "relaxation in the learned potential PET-OMat", "start_angstrom": {"symbols": ["Cu", "Cu", "Cu", "Cu", "Cu", "Cu", "Cu", "Cu", "Cu", "Cu", "Cu", "Cu", "Cu", "Cu", "Cu", "Cu", "Cu", "Cu", "Cu", "Cu", "Cu", "Cu", "Cu", "Cu", "Cu", "Cu", "Cu", "Cu", "Cu", "Cu", "Cu", "Cu", "Cu", "Cu", "Cu", "Cu", "Cu", "Cu", "Cu", "Cu", "Cu", "Cu", "Cu", "Cu", "Cu", "Cu", "Cu", "Cu", "Cu", "Cu", "Cu", "Cu", "Cu", "Cu", "Cu", "Cu", "Cu", "Cu", "Cu", "Cu", "Cu", "Cu", "Cu", "Cu", "Cu", "Cu", "Cu", "Cu", "Cu", "Cu", "Cu", "Cu", "Cu", "Cu", "Cu", "Cu", "As", "Cu", "Cu", "Cu", "Cu", "Cu", "Cu", "Cu", "Cu", "Cu", "Cu", "Cu"], "cell": [[7.1536, 0.0, 0.0], [0.0, 7.997968, 0.0], [1.758593, 0.866447, 18.300013]], "positions": [[3.562389, 0.938344, 14.141508], [5.347981, 2.498627, 15.266088], [3.560198, 4.087126, 15.79338], [3.559469, 1.650968, 16.688293], [5.346729, 3.298506, 17.52597], [7.164398, 0.017365, 0.000845], [1.804721, 1.594044, 0.767994], [3.586105, 3.230995, 1.607642], [3.585434, 0.810649, 2.51817], [1.802329, 2.384872, 3.049362], [1.784603, 7.9759, 4.191971], [5.354742, 2.479266, 13.00655], [3.566158, 4.067718, 12.480869], [3.567126, 1.630137, 11.589619], [5.355628, 3.27479, 10.748098], [1.780996, 0.85626, 10.000672], [3.56874, 2.458002, 9.191797], [5.351791, 4.063936, 8.378309], [1.789261, 1.64512, 7.619307], [3.570759, 3.274746, 6.779191], [3.571171, 0.861815, 5.852079], [1.777722, 2.438351, 5.341033], [5.351541, 4.941695, 14.137456], [7.136585, 6.503068, 15.268588], [5.348063, 8.087667, 15.803518], [5.347371, 5.651425, 16.685119], [7.132198, 7.303015, 17.537893], [1.80309, 4.012502, -0.016514], [3.586963, 5.599121, 0.771419], [5.36916, 7.249437, 1.6218], [5.344635, 4.809725, 2.445709], [3.585976, 6.398193, 3.059451], [3.579412, 3.97977, 4.192498], [7.142924, 6.479396, 13.004643], [5.354634, 8.06556, 12.481611], [5.355913, 5.633036, 11.581714], [7.144809, 7.272918, 10.738687], [3.568448, 4.858457, 9.999673], [5.354995, 6.463938, 9.178099], [7.146763, 8.066724, 8.3635], [3.570127, 5.650947, 7.614271], [5.352302, 7.294025, 6.769698], [5.336105, 4.858248, 5.928038], [3.572291, 6.445592, 5.330674], [7.141626, 0.938767, 14.141245], [1.770849, 2.498036, 15.26554], [7.136389, 4.08759, 15.792846], [7.134988, 1.650741, 16.688113], [1.769494, 3.29593, 17.522432], [3.587672, 0.017944, 0.00314], [5.369605, 1.593921, 0.768496], [7.163859, 3.219222, 1.563077], [7.161898, 0.790788, 2.487963], [5.370676, 2.385817, 3.049865], [5.373244, 7.976029, 4.192222], [1.778628, 2.479013, 13.00597], [7.143344, 4.067564, 12.483204], [7.143982, 1.630022, 11.589154], [1.78018, 3.275025, 10.747429], [5.355851, 0.856192, 10.000845], [7.145876, 2.454252, 9.197036], [1.787588, 4.064616, 8.377424], [5.350766, 1.645084, 7.620012], [7.147225, 3.262941, 6.837412], [7.149859, 0.837155, 5.891652], [5.364272, 2.43597, 5.342187], [1.775282, 4.941853, 14.136096], [3.558601, 6.502474, 15.268777], [1.771493, 8.086451, 15.809692], [1.770271, 5.649828, 16.684992], [3.561124, 7.303257, 17.537744], [5.372194, 4.012361, -0.016264], [7.164231, 5.60127, 0.763909], [1.8037, 7.249766, 1.621752], [1.825954, 4.809585, 2.44709], [7.162912, 6.405427, 3.050603], [7.153602, 4.009019, 4.181884], [3.566992, 6.477892, 13.005072], [1.77783, 8.064941, 12.48137], [1.778486, 5.632975, 11.581904], [3.568046, 7.274708, 10.741887], [7.145112, 4.855758, 10.00018], [1.782992, 6.463905, 9.178104], [3.569827, 8.066766, 8.361428], [7.14647, 5.652785, 7.623526], [1.790018, 7.293185, 6.769462], [1.80812, 4.858926, 5.926048], [7.148314, 6.455918, 5.342908]]}, "relaxed_by_dft_angstrom": {"symbols": ["Cu", "Cu", "Cu", "Cu", "Cu", "Cu", "Cu", "Cu", "Cu", "Cu", "Cu", "Cu", "Cu", "Cu", "Cu", "Cu", "Cu", "Cu", "Cu", "Cu", "Cu", "Cu", "Cu", "Cu", "Cu", "Cu", "Cu", "Cu", "Cu", "Cu", "Cu", "Cu", "Cu", "Cu", "Cu", "Cu", "Cu", "Cu", "Cu", "Cu", "Cu", "Cu", "Cu", "Cu", "Cu", "Cu", "Cu", "Cu", "Cu", "Cu", "Cu", "Cu", "Cu", "Cu", "Cu", "Cu", "Cu", "Cu", "Cu", "Cu", "Cu", "Cu", "Cu", "Cu", "Cu", "Cu", "Cu", "Cu", "Cu", "Cu", "Cu", "Cu", "Cu", "Cu", "Cu", "Cu", "As", "Cu", "Cu", "Cu", "Cu", "Cu", "Cu", "Cu", "Cu", "Cu", "Cu", "Cu"], "cell": [[7.1536, 0.0, 0.0], [0.0, 7.997968, 0.0], [1.758593, 0.866447, 18.300013]], "positions": [[3.561085, 0.928065, 14.141114], [5.348682, 2.49498, 15.265192], [3.559984, 4.083925, 15.801874], [3.55981, 1.651259, 16.684314], [5.34636, 3.298816, 17.527223], [7.163763, 0.020584, -0.002793], [1.80136, 1.598237, 0.767864], [3.586101, 3.236171, 1.611495], [3.584673, 0.81573, 2.50588], [1.803004, 2.387979, 3.049891], [1.782618, 7.980285, 4.191433], [5.3543, 2.471969, 13.008869], [3.566053, 4.061469, 12.473908], [3.567615, 1.628678, 11.588838], [5.355128, 3.272355, 10.748127], [1.781626, 0.857862, 10.000986], [3.569436, 2.461495, 9.188456], [5.353514, 4.067932, 8.377395], [1.787846, 1.650601, 7.618346], [3.571887, 3.279245, 6.771934], [3.572987, 0.864135, 5.859171], [1.777522, 2.43821, 5.340525], [5.353339, 4.931396, 14.1362], [7.137309, 6.496919, 15.266259], [5.348784, 8.084044, 15.816924], [5.347374, 5.65215, 16.682746], [7.132506, 7.300497, 17.539001], [1.801578, 4.014631, -0.017036], [3.586932, 5.60114, 0.772022], [5.370092, 7.251803, 1.624536], [5.346023, 4.815857, 2.441629], [3.585311, 6.402612, 3.061069], [3.578523, 3.985738, 4.193889], [7.143223, 6.473939, 13.004734], [5.355534, 8.05997, 12.465806], [5.35532, 5.62964, 11.584259], [7.144378, 7.270474, 10.7362], [3.567937, 4.858496, 10.003159], [5.354771, 6.465079, 9.17868], [7.146965, 8.070389, 8.363966], [3.569633, 5.653255, 7.615954], [5.352447, 7.294769, 6.766749], [5.339568, 4.862201, 5.936371], [3.572307, 6.443309, 5.329781], [7.141621, 0.928972, 14.141551], [1.768689, 2.495662, 15.263438], [7.135909, 4.084424, 15.810226], [7.134021, 1.649566, 16.687069], [1.769581, 3.296625, 17.522832], [3.587383, 0.021527, 0.004001], [5.371559, 1.599423, 0.7683], [7.162734, 3.226943, 1.566423], [7.161168, 0.793572, 2.470601], [5.368185, 2.388246, 3.051126], [5.374599, 7.979825, 4.192092], [1.779649, 2.472814, 13.006891], [7.143859, 4.060412, 12.473798], [7.143981, 1.63049, 11.590416], [1.781769, 3.272649, 10.746401], [5.355437, 0.858375, 9.999354], [7.146491, 2.457816, 9.195994], [1.786886, 4.066701, 8.375102], [5.353395, 1.650824, 7.618319], [7.148268, 3.270236, 6.835462], [7.149708, 0.836298, 5.907657], [5.367103, 2.437863, 5.341497], [1.772599, 4.932254, 14.137484], [3.557646, 6.498277, 15.266445], [1.770884, 8.082662, 15.822753], [1.770126, 5.649975, 16.684516], [3.56045, 7.302061, 17.538774], [5.37293, 4.015318, -0.012716], [7.163376, 5.606453, 0.764582], [1.802264, 7.252093, 1.624519], [1.824238, 4.815211, 2.438647], [7.163099, 6.406231, 3.055556], [7.156246, 3.989106, 4.178187], [3.566785, 6.472012, 13.005076], [1.777106, 8.058817, 12.468433], [1.778983, 5.630637, 11.585764], [3.568127, 7.272541, 10.739271], [7.146076, 4.856673, 10.004236], [1.783151, 6.464747, 9.178783], [3.569858, 8.070848, 8.358413], [7.14717, 5.659022, 7.62737], [1.790223, 7.294586, 6.766093], [1.805246, 4.862654, 5.9359], [7.148405, 6.453933, 5.342138]]}}, {"cell": "Σ5(210) tilt boundary with one As", "site": "interstitial, 11 neighbours at 2.28–3.04 Å and the next at 3.51", "energy_from_the_grain_eV": -0.428, "k_mesh": [5, 4, 2], "energy_eV": -588405.8023786439, "stress_GPa": [[-0.4288, -0.0144, -0.076], [-0.0144, -0.1304, 0.0237], [-0.076, 0.0237, -2.4751]], "total_site_moment_bohr_magnetons": 0.0, "start_made_by": "relaxation in the learned potential PET-OMat", "start_angstrom": {"symbols": ["Cu", "Cu", "Cu", "Cu", "Cu", "Cu", "Cu", "Cu", "Cu", "Cu", "Cu", "Cu", "Cu", "Cu", "Cu", "Cu", "Cu", "Cu", "Cu", "Cu", "Cu", "Cu", "Cu", "Cu", "Cu", "Cu", "Cu", "Cu", "Cu", "Cu", "Cu", "Cu", "Cu", "Cu", "Cu", "Cu", "Cu", "Cu", "Cu", "Cu", "Cu", "Cu", "Cu", "Cu", "Cu", "Cu", "Cu", "Cu", "Cu", "Cu", "Cu", "Cu", "Cu", "Cu", "Cu", "Cu", "Cu", "Cu", "Cu", "Cu", "Cu", "Cu", "Cu", "Cu", "Cu", "Cu", "Cu", "Cu", "Cu", "Cu", "Cu", "Cu", "Cu", "Cu", "Cu", "Cu", "Cu", "Cu", "Cu", "Cu", "Cu", "Cu", "Cu", "Cu", "Cu", "Cu", "Cu", "Cu", "As"], "cell": [[7.1536, 0.0, 0.0], [0.0, 7.997968, 0.0], [1.758593, 0.866447, 18.300013]], "positions": [[3.627473, 1.006981, 14.149289], [5.34713, 2.522309, 15.281339], [3.564379, 4.079565, 15.869677], [3.579323, 1.710485, 16.784963], [5.345166, 3.311416, 17.594577], [7.162081, 0.079487, 0.171611], [1.80135, 1.63899, 0.840594], [3.58546, 3.284812, 1.654625], [3.582921, 0.854905, 2.586422], [1.800256, 2.449893, 3.070835], [1.794198, 7.991489, 4.21327], [5.355513, 2.47572, 12.990746], [3.574897, 4.032973, 12.409309], [3.590269, 1.663473, 11.494293], [5.357841, 3.265839, 10.681807], [1.782246, 0.892418, 9.854414], [3.573077, 2.483117, 9.104777], [5.360281, 4.085653, 8.315355], [1.782889, 1.675872, 7.541807], [3.573339, 3.322957, 6.728086], [3.573581, 0.891828, 5.821241], [1.785077, 2.484841, 5.314575], [5.350367, 4.853456, 14.131766], [6.963536, 6.482468, 15.326384], [5.3467, 8.167714, 15.951086], [5.346857, 5.630333, 16.814417], [7.095451, 7.322049, 17.633545], [1.782442, 4.036514, 0.053103], [3.58458, 5.617066, 0.8552], [5.363682, 7.288788, 1.698894], [5.377073, 4.848212, 2.540626], [3.584536, 6.425578, 3.097358], [3.580695, 4.007341, 4.192937], [7.018399, 6.428256, 12.94675], [5.355805, 8.104484, 12.366856], [5.355681, 5.601294, 11.480744], [7.114103, 7.272093, 10.652273], [3.55898, 4.853953, 9.948583], [5.35995, 6.464713, 9.099949], [7.143817, 8.086213, 8.287008], [3.562337, 5.661583, 7.586092], [5.365186, 7.314591, 6.728918], [5.363094, 4.888791, 5.840609], [3.570083, 6.472518, 5.345764], [7.077016, 1.010047, 14.152618], [1.769926, 2.489439, 15.294925], [7.130669, 4.080807, 15.866893], [7.11167, 1.712639, 16.787569], [1.76805, 3.319184, 17.576558], [3.585447, 0.056897, 0.11531], [5.369029, 1.639866, 0.844235], [7.160325, 3.280916, 1.659311], [7.159771, 0.859969, 2.606446], [5.367487, 2.449499, 3.077803], [5.363157, 7.989635, 4.210805], [1.779674, 2.45374, 12.984323], [7.13638, 4.03175, 12.409775], [7.124071, 1.662771, 11.495403], [1.780592, 3.26587, 10.699319], [5.358155, 0.871139, 9.904791], [7.145025, 2.483153, 9.106004], [1.782201, 4.079354, 8.318503], [5.360966, 1.672294, 7.558581], [7.149279, 3.321795, 6.729042], [7.152094, 0.8895, 5.813631], [5.362301, 2.480964, 5.324073], [1.777303, 4.701946, 14.127205], [3.730405, 6.480059, 15.328077], [1.766511, 8.188435, 16.19818], [1.769137, 5.666706, 16.720423], [3.593149, 7.322547, 17.633088], [5.389994, 4.036275, 0.052359], [7.1625, 5.635082, 0.805059], [1.804792, 7.288824, 1.700048], [1.789236, 4.848516, 2.543274], [7.159886, 6.429527, 3.072209], [7.153623, 4.003481, 4.194075], [3.691099, 6.431737, 12.948175], [1.781555, 8.137104, 12.116431], [1.7799, 5.61894, 11.535539], [3.602044, 7.271526, 10.651064], [7.156772, 4.854885, 9.947633], [1.781211, 6.478733, 9.141058], [3.576252, 8.084627, 8.285213], [7.157697, 5.663535, 7.579537], [1.780781, 7.313997, 6.743463], [1.785433, 4.884831, 5.837801], [7.154152, 6.468602, 5.32741], [1.773229, 7.144396, 14.170535]]}, "relaxed_by_dft_angstrom": {"symbols": ["Cu", "Cu", "Cu", "Cu", "Cu", "Cu", "Cu", "Cu", "Cu", "Cu", "Cu", "Cu", "Cu", "Cu", "Cu", "Cu", "Cu", "Cu", "Cu", "Cu", "Cu", "Cu", "Cu", "Cu", "Cu", "Cu", "Cu", "Cu", "Cu", "Cu", "Cu", "Cu", "Cu", "Cu", "Cu", "Cu", "Cu", "Cu", "Cu", "Cu", "Cu", "Cu", "Cu", "Cu", "Cu", "Cu", "Cu", "Cu", "Cu", "Cu", "Cu", "Cu", "Cu", "Cu", "Cu", "Cu", "Cu", "Cu", "Cu", "Cu", "Cu", "Cu", "Cu", "Cu", "Cu", "Cu", "Cu", "Cu", "Cu", "Cu", "Cu", "Cu", "Cu", "Cu", "Cu", "Cu", "Cu", "Cu", "Cu", "Cu", "Cu", "Cu", "Cu", "Cu", "Cu", "Cu", "Cu", "Cu", "As"], "cell": [[7.1536, 0.0, 0.0], [0.0, 7.997968, 0.0], [1.758593, 0.866447, 18.300013]], "positions": [[3.627473, 1.006981, 14.149289], [5.34713, 2.522309, 15.281339], [3.564379, 4.079565, 15.869677], [3.579323, 1.710485, 16.784963], [5.345166, 3.311416, 17.594577], [7.162081, 0.079487, 0.171611], [1.80135, 1.63899, 0.840594], [3.58546, 3.284812, 1.654625], [3.582921, 0.854905, 2.586422], [1.800256, 2.449893, 3.070835], [1.794198, 7.991489, 4.21327], [5.355513, 2.47572, 12.990746], [3.574897, 4.032973, 12.409309], [3.590269, 1.663473, 11.494293], [5.357841, 3.265839, 10.681807], [1.782246, 0.892418, 9.854414], [3.573077, 2.483117, 9.104777], [5.360281, 4.085653, 8.315355], [1.782889, 1.675872, 7.541807], [3.573339, 3.322957, 6.728086], [3.573581, 0.891828, 5.821241], [1.785077, 2.484841, 5.314575], [5.350367, 4.853456, 14.131766], [6.963536, 6.482468, 15.326384], [5.3467, 8.167714, 15.951086], [5.346857, 5.630333, 16.814417], [7.095451, 7.322049, 17.633545], [1.782442, 4.036514, 0.053103], [3.58458, 5.617066, 0.8552], [5.363682, 7.288788, 1.698894], [5.377073, 4.848212, 2.540626], [3.584536, 6.425578, 3.097358], [3.580695, 4.007341, 4.192937], [7.018399, 6.428256, 12.94675], [5.355805, 8.104484, 12.366856], [5.355681, 5.601294, 11.480744], [7.114103, 7.272093, 10.652273], [3.55898, 4.853953, 9.948583], [5.35995, 6.464713, 9.099949], [7.143817, 8.086213, 8.287008], [3.562337, 5.661583, 7.586092], [5.365186, 7.314591, 6.728918], [5.363094, 4.888791, 5.840609], [3.570083, 6.472518, 5.345764], [7.077016, 1.010047, 14.152618], [1.769926, 2.489439, 15.294925], [7.130669, 4.080807, 15.866893], [7.11167, 1.712639, 16.787569], [1.76805, 3.319184, 17.576558], [3.585447, 0.056897, 0.11531], [5.369029, 1.639866, 0.844235], [7.160325, 3.280916, 1.659311], [7.159771, 0.859969, 2.606446], [5.367487, 2.449499, 3.077803], [5.363157, 7.989635, 4.210805], [1.779674, 2.45374, 12.984323], [7.13638, 4.03175, 12.409775], [7.124071, 1.662771, 11.495403], [1.780592, 3.26587, 10.699319], [5.358155, 0.871139, 9.904791], [7.145025, 2.483153, 9.106004], [1.782201, 4.079354, 8.318503], [5.360966, 1.672294, 7.558581], [7.149279, 3.321795, 6.729042], [7.152094, 0.8895, 5.813631], [5.362301, 2.480964, 5.324073], [1.777303, 4.701946, 14.127205], [3.730405, 6.480059, 15.328077], [1.766511, 8.188435, 16.19818], [1.769137, 5.666706, 16.720423], [3.593149, 7.322547, 17.633088], [5.389994, 4.036275, 0.052359], [7.1625, 5.635082, 0.805059], [1.804792, 7.288824, 1.700048], [1.789236, 4.848516, 2.543274], [7.159886, 6.429527, 3.072209], [7.153623, 4.003481, 4.194075], [3.691099, 6.431737, 12.948175], [1.781555, 8.137104, 12.116431], [1.7799, 5.61894, 11.535539], [3.602044, 7.271526, 10.651064], [7.156772, 4.854885, 9.947633], [1.781211, 6.478733, 9.141058], [3.576252, 8.084627, 8.285213], [7.157697, 5.663535, 7.579537], [1.780781, 7.313997, 6.743463], [1.785433, 4.884831, 5.837801], [7.154152, 6.468602, 5.32741], [1.773229, 7.144396, 14.170535]]}}, {"cell": "Σ5(210) tilt boundary with one As", "site": "in place of one Cu, 0.1 Å from site 2, 11 neighbours at 2.46–2.73 Å and the next at 3.31", "energy_from_the_grain_eV": -0.38, "k_mesh": [5, 4, 2], "energy_eV": -581774.650432775, "stress_GPa": [[1.1346, -0.0193, -0.0614], [-0.0193, 1.5975, 0.0991], [-0.0614, 0.0991, -0.5785]], "total_site_moment_bohr_magnetons": 0.0, "start_made_by": "relaxation in the learned potential PET-OMat", "start_angstrom": {"symbols": ["Cu", "Cu", "Cu", "Cu", "Cu", "Cu", "Cu", "Cu", "Cu", "Cu", "Cu", "Cu", "Cu", "Cu", "Cu", "Cu", "Cu", "Cu", "Cu", "Cu", "Cu", "Cu", "Cu", "Cu", "Cu", "Cu", "Cu", "Cu", "Cu", "Cu", "Cu", "Cu", "Cu", "Cu", "Cu", "Cu", "Cu", "Cu", "Cu", "Cu", "Cu", "Cu", "Cu", "Cu", "Cu", "Cu", "Cu", "Cu", "Cu", "Cu", "Cu", "Cu", "As", "Cu", "Cu", "Cu", "Cu", "Cu", "Cu", "Cu", "Cu", "Cu", "Cu", "Cu", "Cu", "Cu", "Cu", "Cu", "Cu", "Cu", "Cu", "Cu", "Cu", "Cu", "Cu", "Cu", "Cu", "Cu", "Cu", "Cu", "Cu", "Cu", "Cu", "Cu", "Cu", "Cu", "Cu", "Cu"], "cell": [[7.1536, 0.0, 0.0], [0.0, 7.997968, 0.0], [1.758593, 0.866447, 18.300013]], "positions": [[3.562031, 0.950235, 14.133386], [5.347314, 2.51708, 15.261087], [3.560957, 4.106059, 15.796814], [3.558409, 1.66723, 16.682178], [5.346107, 3.322649, 17.525205], [7.163311, 0.03076, -0.0151], [1.813789, 1.619555, 0.751411], [3.584589, 3.249315, 1.624311], [3.583621, 0.81108, 2.504248], [1.793007, 2.408604, 3.056697], [1.833038, 7.946613, 4.24765], [5.355774, 2.479824, 12.997562], [3.566912, 4.065645, 12.474491], [3.567522, 1.630783, 11.577051], [5.357306, 3.270463, 10.732162], [1.781008, 0.851138, 9.993969], [3.570076, 2.454251, 9.1711], [5.359573, 4.056686, 8.354195], [1.785978, 1.63704, 7.612744], [3.572341, 3.279044, 6.765591], [3.573661, 0.842087, 5.893248], [1.78222, 2.428656, 5.339546], [5.351433, 4.948055, 14.13268], [7.134903, 6.516952, 15.261403], [5.34693, 8.103082, 15.791112], [5.346259, 5.669617, 16.685876], [7.129475, 7.314096, 17.526437], [1.804679, 4.032147, 0.000836], [3.585471, 5.613129, 0.776137], [5.363928, 7.229917, 1.605265], [5.35093, 4.804176, 2.508172], [3.584015, 6.398525, 3.065557], [3.578906, 3.932264, 4.189713], [7.144194, 6.478085, 12.999776], [5.354604, 8.065559, 12.47787], [5.356665, 5.628471, 11.579123], [7.145587, 7.268791, 10.738313], [3.569366, 4.849164, 9.993644], [5.357295, 6.449582, 9.17889], [7.147889, 8.052062, 8.367995], [3.571215, 5.631825, 7.612302], [5.357678, 7.264977, 6.782051], [5.356707, 4.839005, 5.863479], [3.573364, 6.422557, 5.339074], [7.141887, 0.949077, 14.134038], [1.769857, 2.517986, 15.262986], [7.134134, 4.106774, 15.795422], [7.134132, 1.666855, 16.682039], [1.76815, 3.327428, 17.526979], [3.586367, 0.029326, -0.004769], [5.358361, 1.61891, 0.752288], [7.161588, 3.298122, 1.610257], [7.157643, 0.775751, 2.648326], [5.374598, 2.409887, 3.057507], [5.322554, 7.946293, 4.249602], [1.778897, 2.480126, 12.99887], [7.143847, 4.065933, 12.474499], [7.14508, 1.630568, 11.577439], [1.78028, 3.270249, 10.732339], [5.357831, 0.851263, 9.994623], [7.146981, 2.453421, 9.170548], [1.782361, 4.057284, 8.35448], [5.356955, 1.636723, 7.612826], [7.14951, 3.282927, 6.764905], [7.150836, 0.839057, 5.92349], [5.364659, 2.42866, 5.340138], [1.775194, 4.945071, 14.13421], [3.558128, 6.516254, 15.261142], [1.77084, 8.103807, 15.800479], [1.769273, 5.668277, 16.681129], [3.561471, 7.31435, 17.526039], [5.367942, 4.032398, 0.001174], [7.163055, 5.605016, 0.755712], [1.805848, 7.23094, 1.604974], [1.816381, 4.804185, 2.508355], [7.161295, 6.329431, 3.064535], [7.155503, 4.007808, 4.207558], [3.566846, 6.476524, 12.999506], [1.778959, 8.065539, 12.476354], [1.779095, 5.627413, 11.579964], [3.568953, 7.269211, 10.738872], [7.14598, 4.848663, 9.99334], [1.782765, 6.449477, 9.179073], [3.571037, 8.052756, 8.366271], [7.147993, 5.634692, 7.615919], [1.787269, 7.265401, 6.781294], [1.791474, 4.838945, 5.863677], [7.15035, 6.428064, 5.348052]]}, "relaxed_by_dft_angstrom": {"symbols": ["Cu", "Cu", "Cu", "Cu", "Cu", "Cu", "Cu", "Cu", "Cu", "Cu", "Cu", "Cu", "Cu", "Cu", "Cu", "Cu", "Cu", "Cu", "Cu", "Cu", "Cu", "Cu", "Cu", "Cu", "Cu", "Cu", "Cu", "Cu", "Cu", "Cu", "Cu", "Cu", "Cu", "Cu", "Cu", "Cu", "Cu", "Cu", "Cu", "Cu", "Cu", "Cu", "Cu", "Cu", "Cu", "Cu", "Cu", "Cu", "Cu", "Cu", "Cu", "Cu", "As", "Cu", "Cu", "Cu", "Cu", "Cu", "Cu", "Cu", "Cu", "Cu", "Cu", "Cu", "Cu", "Cu", "Cu", "Cu", "Cu", "Cu", "Cu", "Cu", "Cu", "Cu", "Cu", "Cu", "Cu", "Cu", "Cu", "Cu", "Cu", "Cu", "Cu", "Cu", "Cu", "Cu", "Cu", "Cu"], "cell": [[7.1536, 0.0, 0.0], [0.0, 7.997968, 0.0], [1.758593, 0.866447, 18.300013]], "positions": [[3.561651, 0.940624, 14.131555], [5.347483, 2.516131, 15.260614], [3.560185, 4.104964, 15.812744], [3.557374, 1.666347, 16.680427], [5.346676, 3.322266, 17.529705], [7.162689, 0.030877, -0.017587], [1.811868, 1.621389, 0.752463], [3.585125, 3.248198, 1.627676], [3.583321, 0.808002, 2.489746], [1.801789, 2.408917, 3.066099], [1.828111, 7.95253, 4.244513], [5.356062, 2.472237, 12.999564], [3.567688, 4.058713, 12.465042], [3.567155, 1.626784, 11.578467], [5.356787, 3.26464, 10.731371], [1.780572, 0.848316, 9.994361], [3.5699, 2.451752, 9.17162], [5.360461, 4.058702, 8.356921], [1.785208, 1.638545, 7.612234], [3.572152, 3.284828, 6.771528], [3.573085, 0.849856, 5.890885], [1.784037, 2.436646, 5.346057], [5.352475, 4.94153, 14.131514], [7.135234, 6.511973, 15.258934], [5.34776, 8.100942, 15.800082], [5.346101, 5.670442, 16.683223], [7.129765, 7.313349, 17.524302], [1.803337, 4.033911, 0.004156], [3.584755, 5.61417, 0.775159], [5.360423, 7.226065, 1.603541], [5.355089, 4.8074, 2.498527], [3.582234, 6.399177, 3.064545], [3.577302, 3.944884, 4.193941], [7.144605, 6.473858, 13.000841], [5.356598, 8.060805, 12.465834], [5.356513, 5.625648, 11.581053], [7.146745, 7.264555, 10.735094], [3.569515, 4.848366, 9.995376], [5.357262, 6.451033, 9.176791], [7.147887, 8.053813, 8.36224], [3.571412, 5.638326, 7.612575], [5.358913, 7.270863, 6.773679], [5.358081, 4.844177, 5.878365], [3.573445, 6.423391, 5.333936], [7.141348, 0.940904, 14.134204], [1.769226, 2.515405, 15.260073], [7.134639, 4.104373, 15.813046], [7.134677, 1.666711, 16.683138], [1.768472, 3.330785, 17.522395], [3.586343, 0.033467, -0.00538], [5.360158, 1.620955, 0.754746], [7.16138, 3.293515, 1.618673], [7.158489, 0.786255, 2.605376], [5.366082, 2.409707, 3.0678], [5.326781, 7.950921, 4.245571], [1.779037, 2.473801, 12.999749], [7.143331, 4.059112, 12.463541], [7.145896, 1.627101, 11.580625], [1.781214, 3.265628, 10.732838], [5.358491, 0.849143, 9.994736], [7.147562, 2.452877, 9.172397], [1.781471, 4.05825, 8.358033], [5.357942, 1.638758, 7.612488], [7.149634, 3.286027, 6.768771], [7.150836, 0.844662, 5.919475], [5.362403, 2.437506, 5.346874], [1.773923, 4.93536, 14.136798], [3.557873, 6.513983, 15.258888], [1.77006, 8.10233, 15.809761], [1.769344, 5.672008, 16.680414], [3.560104, 7.313354, 17.524858], [5.369287, 4.034598, 0.004713], [7.161609, 5.602462, 0.758749], [1.807704, 7.227534, 1.602817], [1.810539, 4.807401, 2.495076], [7.160507, 6.339204, 3.068671], [7.156463, 4.015791, 4.21255], [3.567928, 6.472268, 13.00087], [1.777781, 8.059447, 12.466665], [1.780023, 5.62389, 11.585097], [3.569083, 7.26595, 10.736995], [7.146607, 4.8485, 9.996871], [1.784083, 6.45001, 9.177691], [3.571684, 8.055214, 8.361192], [7.14899, 5.638557, 7.619746], [1.787084, 7.270693, 6.774274], [1.790212, 4.843495, 5.88028], [7.151068, 6.42582, 5.349852]]}}, {"cell": "clean Σ9(221) tilt boundary", "dft_version": "0.2.0", "k_mesh": [4, 4, 2], "energy_eV": -636592.3994712739, "stress_GPa": [[0.9708, -0.0, -0.0], [-0.0, -0.3315, -0.0619], [-0.0, -0.0619, -0.0917]], "total_site_moment_bohr_magnetons": 0.0, "start_made_by": "relaxation in the learned potential PET-OMat", "start_angstrom": {"symbols": ["Cu", "Cu", "Cu", "Cu", "Cu", "Cu", "Cu", "Cu", "Cu", "Cu", "Cu", "Cu", "Cu", "Cu", "Cu", "Cu", "Cu", "Cu", "Cu", "Cu", "Cu", "Cu", "Cu", "Cu", "Cu", "Cu", "Cu", "Cu", "Cu", "Cu", "Cu", "Cu", "Cu", "Cu", "Cu", "Cu", "Cu", "Cu", "Cu", "Cu", "Cu", "Cu", "Cu", "Cu", "Cu", "Cu", "Cu", "Cu", "Cu", "Cu", "Cu", "Cu", "Cu", "Cu", "Cu", "Cu", "Cu", "Cu", "Cu", "Cu", "Cu", "Cu", "Cu", "Cu", "Cu", "Cu", "Cu", "Cu", "Cu", "Cu", "Cu", "Cu", "Cu", "Cu", "Cu", "Cu", "Cu", "Cu", "Cu", "Cu", "Cu", "Cu", "Cu", "Cu", "Cu", "Cu", "Cu", "Cu", "Cu", "Cu", "Cu", "Cu", "Cu", "Cu", "Cu", "Cu"], "cell": [[7.587539, -0.0, -0.0], [-0.0, 7.587539, -0.0], [-0.0, 2.402721, 19.598203]], "positions": [[5.68812, 9.375625, 15.15162], [6.95271, 3.921961, 15.783178], [5.68812, 6.052104, 16.300645], [6.95271, 8.132839, 16.919518], [5.68812, 2.650113, 17.546011], [6.95271, 4.77967, 18.116128], [5.68812, 6.873918, 18.711357], [6.95271, 8.972831, 19.317715], [0.629761, 1.107482, 0.306869], [1.894351, 3.206395, 0.913228], [0.629761, 5.300643, 1.508456], [1.894351, 7.430201, 2.078573], [0.629761, 1.947474, 2.705067], [1.894351, 4.02821, 3.323939], [0.629761, 6.158352, 3.841406], [1.894351, 0.704688, 4.472964], [6.95271, 7.332763, 14.467547], [6.95271, 3.095107, 13.490438], [5.68812, 5.159107, 13.942937], [0.629761, 6.926762, 12.363475], [6.95271, 8.973816, 11.868933], [0.629761, 3.618457, 11.425226], [6.95271, 5.651525, 10.679329], [0.629761, 7.741264, 10.023437], [6.95271, 2.33905, 9.601147], [0.629761, 4.428788, 8.945255], [6.95271, 6.461857, 8.199358], [0.629761, 1.106497, 7.755652], [6.95271, 3.153552, 7.26111], [1.894351, 4.921206, 5.681647], [0.629761, 6.985206, 6.134146], [0.629761, 2.74755, 5.157038], [0.629761, 9.375625, 15.15162], [1.894351, 3.921961, 15.783178], [0.629761, 6.052104, 16.300645], [1.894351, 8.132839, 16.919518], [0.629761, 2.650113, 17.546011], [1.894351, 4.77967, 18.116128], [0.629761, 6.873918, 18.711357], [1.894351, 8.972831, 19.317715], [3.15894, 1.107482, 0.306869], [4.42353, 3.206395, 0.913228], [3.15894, 5.300643, 1.508456], [4.42353, 7.430201, 2.078573], [3.15894, 1.947474, 2.705067], [4.42353, 4.02821, 3.323939], [3.15894, 6.158352, 3.841406], [4.42353, 0.704688, 4.472964], [1.894351, 7.332763, 14.467547], [1.894351, 3.095107, 13.490438], [0.629761, 5.159107, 13.942937], [3.15894, 6.926762, 12.363475], [1.894351, 8.973816, 11.868933], [3.15894, 3.618457, 11.425226], [1.894351, 5.651525, 10.679329], [3.15894, 7.741264, 10.023437], [1.894351, 2.33905, 9.601147], [3.15894, 4.428788, 8.945255], [1.894351, 6.461857, 8.199358], [3.15894, 1.106497, 7.755652], [1.894351, 3.153552, 7.26111], [4.42353, 4.921206, 5.681647], [3.15894, 6.985206, 6.134146], [3.15894, 2.74755, 5.157038], [3.15894, 9.375625, 15.15162], [4.42353, 3.921961, 15.783178], [3.15894, 6.052104, 16.300645], [4.42353, 8.132839, 16.919518], [3.15894, 2.650113, 17.546011], [4.42353, 4.77967, 18.116128], [3.15894, 6.873918, 18.711357], [4.42353, 8.972831, 19.317715], [5.68812, 1.107482, 0.306869], [6.95271, 3.206395, 0.913228], [5.68812, 5.300643, 1.508456], [6.95271, 7.430201, 2.078573], [5.68812, 1.947474, 2.705067], [6.95271, 4.02821, 3.323939], [5.68812, 6.158352, 3.841406], [6.95271, 0.704688, 4.472964], [4.42353, 7.332763, 14.467547], [4.42353, 3.095107, 13.490438], [3.15894, 5.159107, 13.942937], [5.68812, 6.926762, 12.363475], [4.42353, 8.973816, 11.868933], [5.68812, 3.618457, 11.425226], [4.42353, 5.651525, 10.679329], [5.68812, 7.741264, 10.023437], [4.42353, 2.33905, 9.601147], [5.68812, 4.428788, 8.945255], [4.42353, 6.461857, 8.199358], [5.68812, 1.106497, 7.755652], [4.42353, 3.153552, 7.26111], [6.95271, 4.921206, 5.681647], [5.68812, 6.985206, 6.134146], [5.68812, 2.74755, 5.157038]]}, "relaxed_by_dft_angstrom": {"symbols": ["Cu", "Cu", "Cu", "Cu", "Cu", "Cu", "Cu", "Cu", "Cu", "Cu", "Cu", "Cu", "Cu", "Cu", "Cu", "Cu", "Cu", "Cu", "Cu", "Cu", "Cu", "Cu", "Cu", "Cu", "Cu", "Cu", "Cu", "Cu", "Cu", "Cu", "Cu", "Cu", "Cu", "Cu", "Cu", "Cu", "Cu", "Cu", "Cu", "Cu", "Cu", "Cu", "Cu", "Cu", "Cu", "Cu", "Cu", "Cu", "Cu", "Cu", "Cu", "Cu", "Cu", "Cu", "Cu", "Cu", "Cu", "Cu", "Cu", "Cu", "Cu", "Cu", "Cu", "Cu", "Cu", "Cu", "Cu", "Cu", "Cu", "Cu", "Cu", "Cu", "Cu", "Cu", "Cu", "Cu", "Cu", "Cu", "Cu", "Cu", "Cu", "Cu", "Cu", "Cu", "Cu", "Cu", "Cu", "Cu", "Cu", "Cu", "Cu", "Cu", "Cu", "Cu", "Cu", "Cu"], "cell": [[7.587539, 0.0, 0.0], [0.0, 7.587539, 0.0], [0.0, 2.402721, 19.598203]], "positions": [[5.68812, 9.375625, 15.15162], [6.95271, 3.921961, 15.783178], [5.68812, 6.052104, 16.300645], [6.95271, 8.132839, 16.919518], [5.68812, 2.650113, 17.546011], [6.95271, 4.77967, 18.116128], [5.68812, 6.873918, 18.711357], [6.95271, 8.972831, 19.317715], [0.629761, 1.107482, 0.306869], [1.894351, 3.206395, 0.913228], [0.629761, 5.300643, 1.508456], [1.894351, 7.430201, 2.078573], [0.629761, 1.947474, 2.705067], [1.894351, 4.02821, 3.323939], [0.629761, 6.158352, 3.841406], [1.894351, 0.704688, 4.472964], [6.95271, 7.332763, 14.467547], [6.95271, 3.095107, 13.490438], [5.68812, 5.159107, 13.942937], [0.629761, 6.926762, 12.363475], [6.95271, 8.973816, 11.868933], [0.629761, 3.618457, 11.425226], [6.95271, 5.651525, 10.679329], [0.629761, 7.741264, 10.023437], [6.95271, 2.33905, 9.601147], [0.629761, 4.428788, 8.945255], [6.95271, 6.461857, 8.199358], [0.629761, 1.106497, 7.755652], [6.95271, 3.153552, 7.26111], [1.894351, 4.921206, 5.681647], [0.629761, 6.985206, 6.134146], [0.629761, 2.74755, 5.157038], [0.629761, 9.375625, 15.15162], [1.894351, 3.921961, 15.783178], [0.629761, 6.052104, 16.300645], [1.894351, 8.132839, 16.919518], [0.629761, 2.650113, 17.546011], [1.894351, 4.77967, 18.116128], [0.629761, 6.873918, 18.711357], [1.894351, 8.972831, 19.317715], [3.15894, 1.107482, 0.306869], [4.42353, 3.206395, 0.913228], [3.15894, 5.300643, 1.508456], [4.42353, 7.430201, 2.078573], [3.15894, 1.947474, 2.705067], [4.42353, 4.02821, 3.323939], [3.15894, 6.158352, 3.841406], [4.42353, 0.704688, 4.472964], [1.894351, 7.332763, 14.467547], [1.894351, 3.095107, 13.490438], [0.629761, 5.159107, 13.942937], [3.15894, 6.926762, 12.363475], [1.894351, 8.973816, 11.868933], [3.15894, 3.618457, 11.425226], [1.894351, 5.651525, 10.679329], [3.15894, 7.741264, 10.023437], [1.894351, 2.33905, 9.601147], [3.15894, 4.428788, 8.945255], [1.894351, 6.461857, 8.199358], [3.15894, 1.106497, 7.755652], [1.894351, 3.153552, 7.26111], [4.42353, 4.921206, 5.681647], [3.15894, 6.985206, 6.134146], [3.15894, 2.74755, 5.157038], [3.15894, 9.375625, 15.15162], [4.42353, 3.921961, 15.783178], [3.15894, 6.052104, 16.300645], [4.42353, 8.132839, 16.919518], [3.15894, 2.650113, 17.546011], [4.42353, 4.77967, 18.116128], [3.15894, 6.873918, 18.711357], [4.42353, 8.972831, 19.317715], [5.68812, 1.107482, 0.306869], [6.95271, 3.206395, 0.913228], [5.68812, 5.300643, 1.508456], [6.95271, 7.430201, 2.078573], [5.68812, 1.947474, 2.705067], [6.95271, 4.02821, 3.323939], [5.68812, 6.158352, 3.841406], [6.95271, 0.704688, 4.472964], [4.42353, 7.332763, 14.467547], [4.42353, 3.095107, 13.490438], [3.15894, 5.159107, 13.942937], [5.68812, 6.926762, 12.363475], [4.42353, 8.973816, 11.868933], [5.68812, 3.618457, 11.425226], [4.42353, 5.651525, 10.679329], [5.68812, 7.741264, 10.023437], [4.42353, 2.33905, 9.601147], [5.68812, 4.428788, 8.945255], [4.42353, 6.461857, 8.199358], [5.68812, 1.106497, 7.755652], [4.42353, 3.153552, 7.26111], [6.95271, 4.921206, 5.681647], [5.68812, 6.985206, 6.134146], [5.68812, 2.74755, 5.157038]]}}, {"cell": "Σ9(221) tilt boundary with one As", "site": "in place of one Cu, 0.0 Å from site 2, with like sites only 2.53 Å apart, 10 neighbours at 2.41–2.57 Å and the next at 3.52", "energy_from_the_grain_eV": -0.49, "k_mesh": [4, 4, 2], "energy_eV": -634825.9419596171, "stress_GPa": [[0.2657, -0.0, -0.0], [-0.0, -0.9613, -0.0566], [-0.0, -0.0566, -0.8469]], "total_site_moment_bohr_magnetons": 0.0, "start_made_by": "relaxation in the learned potential PET-OMat", "start_angstrom": {"symbols": ["Cu", "Cu", "Cu", "Cu", "Cu", "Cu", "Cu", "Cu", "Cu", "Cu", "Cu", "Cu", "Cu", "Cu", "Cu", "Cu", "Cu", "Cu", "Cu", "Cu", "Cu", "Cu", "Cu", "Cu", "Cu", "Cu", "Cu", "Cu", "Cu", "Cu", "Cu", "Cu", "Cu", "Cu", "Cu", "Cu", "Cu", "Cu", "Cu", "Cu", "Cu", "Cu", "Cu", "Cu", "Cu", "Cu", "Cu", "Cu", "Cu", "Cu", "Cu", "Cu", "Cu", "Cu", "Cu", "Cu", "Cu", "Cu", "Cu", "Cu", "As", "Cu", "Cu", "Cu", "Cu", "Cu", "Cu", "Cu", "Cu", "Cu", "Cu", "Cu", "Cu", "Cu", "Cu", "Cu", "Cu", "Cu", "Cu", "Cu", "Cu", "Cu", "Cu", "Cu", "Cu", "Cu", "Cu", "Cu", "Cu", "Cu", "Cu", "Cu", "Cu", "Cu", "Cu", "Cu"], "cell": [[7.587539, 0.0, 0.0], [0.0, 7.587539, 0.0], [0.0, 2.402721, 19.598203]], "positions": [[5.689064, 9.375943, 15.162619], [6.953155, 3.925021, 15.79208], [5.689064, 6.053411, 16.305659], [6.953719, 8.134009, 16.924102], [5.689064, 2.652833, 17.548798], [6.953427, 4.781716, 18.118717], [5.689064, 6.875754, 18.71119], [6.952805, 8.974569, 19.314378], [0.630518, 1.109461, 0.304589], [1.895295, 3.206397, 0.903763], [0.630285, 5.303726, 1.497283], [1.895295, 7.426347, 2.064834], [0.629718, 1.947867, 2.696472], [1.895295, 4.030523, 3.295951], [0.630375, 6.156603, 3.834724], [1.895295, 0.690751, 4.443545], [6.951799, 7.334172, 14.478562], [6.95261, 3.095162, 13.508803], [5.689064, 5.159918, 13.94912], [0.626613, 6.927182, 12.384443], [6.952907, 8.976214, 11.890023], [0.628199, 3.62931, 11.453973], [6.955244, 5.656142, 10.693518], [0.625386, 7.742725, 10.051257], [6.940663, 2.350899, 9.633366], [0.626697, 4.447301, 8.972714], [6.954981, 6.477483, 8.20748], [0.614388, 1.104275, 7.779815], [6.915985, 3.166561, 7.263326], [1.895295, 4.930263, 5.645568], [0.631966, 6.992888, 6.134533], [0.610147, 2.746412, 5.119167], [0.630856, 9.375438, 15.159135], [1.895295, 3.924806, 15.793441], [0.630508, 6.054273, 16.304914], [1.895295, 8.133949, 16.922272], [0.630216, 2.652167, 17.547933], [1.895295, 4.781539, 18.116877], [0.63061, 6.875293, 18.709411], [1.895295, 8.974092, 19.310202], [3.160071, 1.109461, 0.304589], [4.424307, 3.208472, 0.908014], [3.160304, 5.303726, 1.497283], [4.42275, 7.429562, 2.071023], [3.160871, 1.947867, 2.696472], [4.424376, 4.034773, 3.310479], [3.160215, 6.156603, 3.834724], [4.424415, 0.700981, 4.459269], [1.895295, 7.334736, 14.477767], [1.895295, 3.1009, 13.509749], [0.630045, 5.158691, 13.953746], [3.163976, 6.927182, 12.384443], [1.895295, 8.967891, 11.910859], [3.16239, 3.62931, 11.453973], [1.895295, 5.658199, 10.710067], [3.165203, 7.742725, 10.051257], [1.895295, 2.327312, 9.673575], [3.163892, 4.447301, 8.972714], [1.895295, 6.504682, 8.226053], [3.176202, 1.104275, 7.779815], [1.895295, 3.153758, 7.259068], [4.443206, 4.938204, 5.664109], [3.158623, 6.992888, 6.134533], [3.180443, 2.746412, 5.119167], [3.159733, 9.375438, 15.159135], [4.424973, 3.925021, 15.79208], [3.160082, 6.054273, 16.304914], [4.42441, 8.134009, 16.924102], [3.160373, 2.652167, 17.547933], [4.424702, 4.781716, 18.118717], [3.15998, 6.875293, 18.709411], [4.425323, 8.974569, 19.314378], [5.689064, 1.108561, 0.306353], [6.953821, 3.208472, 0.908014], [5.689064, 5.301803, 1.503386], [6.955378, 7.429562, 2.071023], [5.689064, 1.949458, 2.69469], [6.953753, 4.034773, 3.310479], [5.689064, 6.17068, 3.830792], [6.953713, 0.700981, 4.459269], [4.426329, 7.334172, 14.478562], [4.425519, 3.095162, 13.508803], [3.160544, 5.158691, 13.953746], [5.689064, 6.927093, 12.37432], [4.425221, 8.976214, 11.890023], [5.689064, 3.633809, 11.454724], [4.422884, 5.656142, 10.693518], [5.689064, 7.74581, 10.043627], [4.437466, 2.350899, 9.633366], [5.689064, 4.450677, 8.96077], [4.423148, 6.477483, 8.20748], [5.689064, 1.104683, 7.782885], [4.462143, 3.166561, 7.263326], [6.934923, 4.938204, 5.664109], [5.689064, 7.007932, 6.136329], [5.689064, 2.749484, 5.137257]]}, "relaxed_by_dft_angstrom": {"symbols": ["Cu", "Cu", "Cu", "Cu", "Cu", "Cu", "Cu", "Cu", "Cu", "Cu", "Cu", "Cu", "Cu", "Cu", "Cu", "Cu", "Cu", "Cu", "Cu", "Cu", "Cu", "Cu", "Cu", "Cu", "Cu", "Cu", "Cu", "Cu", "Cu", "Cu", "Cu", "Cu", "Cu", "Cu", "Cu", "Cu", "Cu", "Cu", "Cu", "Cu", "Cu", "Cu", "Cu", "Cu", "Cu", "Cu", "Cu", "Cu", "Cu", "Cu", "Cu", "Cu", "Cu", "Cu", "Cu", "Cu", "Cu", "Cu", "Cu", "Cu", "As", "Cu", "Cu", "Cu", "Cu", "Cu", "Cu", "Cu", "Cu", "Cu", "Cu", "Cu", "Cu", "Cu", "Cu", "Cu", "Cu", "Cu", "Cu", "Cu", "Cu", "Cu", "Cu", "Cu", "Cu", "Cu", "Cu", "Cu", "Cu", "Cu", "Cu", "Cu", "Cu", "Cu", "Cu", "Cu"], "cell": [[7.587539, 0.0, 0.0], [0.0, 7.587539, 0.0], [0.0, 2.402721, 19.598203]], "positions": [[5.689064, 9.380895, 15.163472], [6.951286, 3.924987, 15.790672], [5.689064, 6.053859, 16.308397], [6.954876, 8.137796, 16.924117], [5.689064, 2.652087, 17.548621], [6.953118, 4.78209, 18.121034], [5.689064, 6.876175, 18.708844], [6.953455, 8.97428, 19.318258], [0.6316, 1.106717, 0.306406], [1.895295, 3.204997, 0.908959], [0.632179, 5.302007, 1.498485], [1.895295, 7.424609, 2.07133], [0.630955, 1.944744, 2.700179], [1.895295, 4.030184, 3.303048], [0.631935, 6.153272, 3.840301], [1.895295, 0.688229, 4.450611], [6.950984, 7.333189, 14.484742], [6.952293, 3.102452, 13.502428], [5.689064, 5.165652, 13.958268], [0.626167, 6.928652, 12.384565], [6.953656, 8.982255, 11.882583], [0.628262, 3.629185, 11.438446], [6.956782, 5.658536, 10.683715], [0.626003, 7.750793, 10.055748], [6.939439, 2.352584, 9.626316], [0.630246, 4.447149, 8.960923], [6.95513, 6.485202, 8.222897], [0.611057, 1.093123, 7.785229], [6.915458, 3.158379, 7.257816], [1.895295, 4.91931, 5.662257], [0.628707, 6.979639, 6.138868], [0.609958, 2.754685, 5.109083], [0.630434, 9.382623, 15.158973], [1.895295, 3.925092, 15.792745], [0.630368, 6.055111, 16.307775], [1.895295, 8.138413, 16.920988], [0.629774, 2.653814, 17.547046], [1.895295, 4.783501, 18.119956], [0.631499, 6.876144, 18.709471], [1.895295, 8.97503, 19.310961], [3.158989, 1.106717, 0.306406], [4.423775, 3.20579, 0.908454], [3.15841, 5.302007, 1.498485], [4.42294, 7.429398, 2.076029], [3.159635, 1.944744, 2.700179], [4.424973, 4.034827, 3.307732], [3.158654, 6.153272, 3.840301], [4.422666, 0.697664, 4.464471], [1.895295, 7.335656, 14.482373], [1.895295, 3.108986, 13.502096], [0.629566, 5.164446, 13.965419], [3.164422, 6.928652, 12.384565], [1.895295, 8.974193, 11.901127], [3.162327, 3.629185, 11.438446], [1.895295, 5.660958, 10.700558], [3.164587, 7.750793, 10.055748], [1.895295, 2.331676, 9.665532], [3.160343, 4.447149, 8.960923], [1.895295, 6.509254, 8.237069], [3.179532, 1.093123, 7.785229], [1.895295, 3.12308, 7.262295], [4.446217, 4.931632, 5.653334], [3.161882, 6.979639, 6.138868], [3.180632, 2.754685, 5.109083], [3.160156, 9.382623, 15.158973], [4.426842, 3.924987, 15.790672], [3.160222, 6.055111, 16.307775], [4.423253, 8.137796, 16.924117], [3.160815, 2.653814, 17.547046], [4.42501, 4.78209, 18.121034], [3.15909, 6.876144, 18.709471], [4.424673, 8.97428, 19.318258], [5.689064, 1.106449, 0.306209], [6.954354, 3.20579, 0.908454], [5.689064, 5.297943, 1.501431], [6.955188, 7.429398, 2.076029], [5.689064, 1.946461, 2.697084], [6.953156, 4.034827, 3.307732], [5.689064, 6.172906, 3.829946], [6.955462, 0.697664, 4.464471], [4.427144, 7.333189, 14.484742], [4.425836, 3.102452, 13.502428], [3.161023, 5.164446, 13.965419], [5.689064, 6.929088, 12.372046], [4.424472, 8.982255, 11.882583], [5.689064, 3.63284, 11.438952], [4.421347, 5.658536, 10.683715], [5.689064, 7.753995, 10.048976], [4.43869, 2.352584, 9.626316], [5.689064, 4.449093, 8.952274], [4.422999, 6.485202, 8.222897], [5.689064, 1.101724, 7.788585], [4.462671, 3.158379, 7.257816], [6.931912, 4.931632, 5.653334], [5.689064, 6.99754, 6.143293], [5.689064, 2.752894, 5.127497]]}}, {"cell": "Σ9(221) tilt boundary with one As", "site": "in place of one Cu, 0.1 Å from site 3, with like sites only 2.53 Å apart, 10 neighbours at 2.37–2.66 Å and the next at 3.22", "energy_from_the_grain_eV": -0.342, "k_mesh": [4, 4, 2], "energy_eV": -634825.7930482206, "stress_GPa": [[0.2527, -0.0, -0.0], [-0.0, -0.8867, 0.1573], [-0.0, 0.1573, -0.8914]], "total_site_moment_bohr_magnetons": 0.0, "start_made_by": "relaxation in the learned potential PET-OMat", "start_angstrom": {"symbols": ["Cu", "Cu", "Cu", "Cu", "Cu", "Cu", "Cu", "Cu", "Cu", "Cu", "Cu", "Cu", "Cu", "Cu", "Cu", "Cu", "Cu", "Cu", "Cu", "Cu", "Cu", "Cu", "Cu", "Cu", "Cu", "Cu", "Cu", "Cu", "Cu", "Cu", "Cu", "Cu", "Cu", "Cu", "Cu", "Cu", "Cu", "Cu", "Cu", "Cu", "Cu", "Cu", "Cu", "Cu", "Cu", "Cu", "Cu", "Cu", "Cu", "Cu", "Cu", "Cu", "Cu", "Cu", "Cu", "Cu", "Cu", "Cu", "Cu", "Cu", "Cu", "Cu", "Cu", "Cu", "Cu", "Cu", "Cu", "Cu", "Cu", "Cu", "Cu", "Cu", "Cu", "Cu", "Cu", "Cu", "Cu", "Cu", "Cu", "Cu", "Cu", "Cu", "Cu", "Cu", "As", "Cu", "Cu", "Cu", "Cu", "Cu", "Cu", "Cu", "Cu", "Cu", "Cu", "Cu"], "cell": [[7.587539, 0.0, 0.0], [0.0, 7.587539, 0.0], [0.0, 2.402721, 19.598203]], "positions": [[5.695106, 9.356695, 15.191485], [6.95473, 3.908094, 15.800988], [5.692794, 6.027604, 16.321468], [6.954911, 8.113687, 16.943105], [5.689034, 2.639551, 17.565872], [6.953238, 4.766351, 18.132834], [5.689151, 6.860953, 18.727822], [6.953666, 8.963566, 19.330895], [0.630705, 1.101169, 0.317325], [1.895328, 3.200622, 0.924489], [0.630705, 5.295734, 1.518167], [1.894998, 7.429446, 2.084271], [0.630705, 1.949449, 2.710813], [1.895072, 4.02886, 3.332382], [0.630705, 6.163053, 3.842399], [1.8959, 0.713531, 4.470881], [6.954197, 7.307637, 14.49755], [6.970698, 3.084165, 13.518663], [5.685291, 5.131298, 13.939767], [0.630705, 6.925051, 12.375344], [6.985866, 8.990719, 11.859752], [0.630705, 3.656012, 11.440715], [6.959883, 5.686342, 10.659106], [0.630705, 7.765079, 10.011427], [6.963515, 2.383187, 9.592474], [0.630705, 4.46481, 8.930901], [6.954362, 6.489319, 8.182344], [0.630705, 1.13238, 7.747182], [6.955787, 3.181231, 7.258255], [1.894578, 4.937204, 5.67933], [0.630705, 7.003912, 6.12689], [0.630705, 2.752832, 5.162991], [0.630705, 9.350928, 15.173832], [1.894219, 3.908094, 15.800988], [0.630705, 6.032024, 16.325649], [1.894038, 8.113687, 16.943105], [0.630705, 2.636452, 17.560767], [1.895711, 4.766351, 18.132834], [0.630705, 6.861482, 18.728991], [1.895283, 8.963566, 19.330895], [3.160253, 1.101829, 0.318956], [4.424474, 3.199714, 0.92122], [3.159903, 5.295183, 1.516965], [4.424474, 7.429351, 2.084297], [3.160123, 1.949444, 2.710794], [4.424474, 4.02815, 3.329906], [3.159375, 6.162255, 3.839104], [4.424474, 0.712963, 4.472476], [1.894751, 7.307637, 14.49755], [1.878251, 3.084165, 13.518663], [0.630705, 5.15921, 13.960996], [3.144475, 6.915546, 12.381099], [1.863083, 8.990719, 11.859752], [3.134882, 3.716379, 11.455989], [1.889066, 5.686342, 10.659106], [3.136675, 7.756631, 9.975766], [1.885433, 2.383187, 9.592474], [3.156193, 4.461991, 8.934778], [1.894587, 6.489319, 8.182344], [3.159083, 1.139808, 7.72147], [1.893162, 3.181231, 7.258255], [4.424474, 4.9364, 5.673843], [3.159404, 6.996443, 6.123464], [3.160441, 2.753133, 5.164307], [3.153842, 9.356695, 15.191485], [4.424474, 3.900788, 15.785009], [3.156155, 6.027604, 16.321468], [4.424474, 8.114559, 16.945137], [3.159915, 2.639551, 17.565872], [4.424474, 4.765278, 18.124514], [3.159798, 6.860953, 18.727822], [4.424474, 8.963162, 19.330781], [5.688696, 1.101829, 0.318956], [6.953621, 3.200622, 0.924489], [5.689046, 5.295183, 1.516965], [6.953951, 7.429446, 2.084271], [5.688826, 1.949444, 2.710794], [6.953877, 4.02886, 3.332382], [5.689574, 6.162255, 3.839104], [6.953049, 0.713531, 4.470881], [4.424474, 7.279868, 14.529752], [4.424474, 3.04444, 13.500869], [3.163657, 5.131298, 13.939767], [5.704473, 6.915546, 12.381099], [4.424474, 8.966986, 11.822827], [5.714066, 3.716379, 11.455989], [4.424474, 5.67844, 10.65227], [5.712274, 7.756631, 9.975766], [4.424474, 2.386458, 9.588397], [5.692755, 4.461991, 8.934778], [4.424474, 6.487037, 8.178485], [5.689866, 1.139808, 7.72147], [4.424474, 3.188522, 7.261801], [6.954371, 4.937204, 5.67933], [5.689545, 6.996443, 6.123464], [5.688508, 2.753133, 5.164307]]}, "relaxed_by_dft_angstrom": {"symbols": ["Cu", "Cu", "Cu", "Cu", "Cu", "Cu", "Cu", "Cu", "Cu", "Cu", "Cu", "Cu", "Cu", "Cu", "Cu", "Cu", "Cu", "Cu", "Cu", "Cu", "Cu", "Cu", "Cu", "Cu", "Cu", "Cu", "Cu", "Cu", "Cu", "Cu", "Cu", "Cu", "Cu", "Cu", "Cu", "Cu", "Cu", "Cu", "Cu", "Cu", "Cu", "Cu", "Cu", "Cu", "Cu", "Cu", "Cu", "Cu", "Cu", "Cu", "Cu", "Cu", "Cu", "Cu", "Cu", "Cu", "Cu", "Cu", "Cu", "Cu", "Cu", "Cu", "Cu", "Cu", "Cu", "Cu", "Cu", "Cu", "Cu", "Cu", "Cu", "Cu", "Cu", "Cu", "Cu", "Cu", "Cu", "Cu", "Cu", "Cu", "Cu", "Cu", "Cu", "Cu", "As", "Cu", "Cu", "Cu", "Cu", "Cu", "Cu", "Cu", "Cu", "Cu", "Cu", "Cu"], "cell": [[7.587539, 0.0, 0.0], [0.0, 7.587539, 0.0], [0.0, 2.402721, 19.598203]], "positions": [[5.697321, 9.365705, 15.191711], [6.955088, 3.911059, 15.796342], [5.692334, 6.029031, 16.320287], [6.955736, 8.119293, 16.94107], [5.689947, 2.642988, 17.5631], [6.952337, 4.769494, 18.134004], [5.68842, 6.864243, 18.722856], [6.9535, 8.966158, 19.330713], [0.630705, 1.100478, 0.315435], [1.895972, 3.200443, 0.924963], [0.630705, 5.294676, 1.514253], [1.894576, 7.427639, 2.086347], [0.630705, 1.944732, 2.710523], [1.895243, 4.027748, 3.328787], [0.630705, 6.160397, 3.843803], [1.896023, 0.707053, 4.470716], [6.955072, 7.303869, 14.512347], [6.972337, 3.098624, 13.511327], [5.684145, 5.142156, 13.941534], [0.630705, 6.945313, 12.384321], [6.984289, 9.000419, 11.85125], [0.630705, 3.645051, 11.420898], [6.956491, 5.683071, 10.676574], [0.630705, 7.762107, 10.020578], [6.965815, 2.374181, 9.582596], [0.630705, 4.459573, 8.94243], [6.954768, 6.488078, 8.197614], [0.630705, 1.127127, 7.756308], [6.955203, 3.178229, 7.258408], [1.895833, 4.930014, 5.669322], [0.630705, 6.996773, 6.133285], [0.630705, 2.753696, 5.155241], [0.630705, 9.358464, 15.16985], [1.893861, 3.911059, 15.796342], [0.630705, 6.030537, 16.329959], [1.893213, 8.119293, 16.94107], [0.630705, 2.639642, 17.556948], [1.896612, 4.769494, 18.134004], [0.630705, 6.865037, 18.726504], [1.895449, 8.966158, 19.330713], [3.159988, 1.101137, 0.318743], [4.424474, 3.199037, 0.920665], [3.159819, 5.293882, 1.513451], [4.424474, 7.428324, 2.087731], [3.160317, 1.945849, 2.711718], [4.424474, 4.027373, 3.325435], [3.159168, 6.161098, 3.840041], [4.424474, 0.705875, 4.474125], [1.893877, 7.303869, 14.512347], [1.876612, 3.098624, 13.511327], [0.630705, 5.168227, 13.965104], [3.147345, 6.931148, 12.385992], [1.864659, 9.000419, 11.85125], [3.134397, 3.695043, 11.434066], [1.892458, 5.683071, 10.676574], [3.137282, 7.753129, 9.984907], [1.883133, 2.374181, 9.582596], [3.156357, 4.456691, 8.945248], [1.89418, 6.488078, 8.197614], [3.159357, 1.131819, 7.729888], [1.893746, 3.178229, 7.258408], [4.424474, 4.92933, 5.664112], [3.159063, 6.987929, 6.130153], [3.159837, 2.753919, 5.156381], [3.151627, 9.365705, 15.191711], [4.424474, 3.900542, 15.779558], [3.156615, 6.029031, 16.320287], [4.424474, 8.121636, 16.941303], [3.159002, 2.642988, 17.5631], [4.424474, 4.768376, 18.123001], [3.160528, 6.864243, 18.722856], [4.424474, 8.966976, 19.330521], [5.68896, 1.101137, 0.318743], [6.952977, 3.200443, 0.924963], [5.68913, 5.293882, 1.513451], [6.954372, 7.427639, 2.086347], [5.688632, 1.945849, 2.711718], [6.953705, 4.027748, 3.328787], [5.689781, 6.161098, 3.840041], [6.952926, 0.707053, 4.470716], [4.424474, 7.285621, 14.538922], [4.424474, 3.059314, 13.492916], [3.164804, 5.142156, 13.941534], [5.701603, 6.931148, 12.385992], [4.424474, 8.984125, 11.807893], [5.714552, 3.695043, 11.434066], [4.424474, 5.670655, 10.667253], [5.711666, 7.753129, 9.984907], [4.424474, 2.375852, 9.571814], [5.692592, 4.456691, 8.945248], [4.424474, 6.48558, 8.193861], [5.689591, 1.131819, 7.729888], [4.424474, 3.186379, 7.259356], [6.953116, 4.930014, 5.669322], [5.689886, 6.987929, 6.130153], [5.689111, 2.753919, 5.156381]]}}, {"cell": "Σ9(221) tilt boundary with one As", "site": "in place of one Cu, 0.0 Å from site 5, with like sites only 2.53 Å apart, 11 neighbours at 2.50–2.65 Å and the next at 3.13", "energy_from_the_grain_eV": -0.301, "k_mesh": [4, 4, 2], "energy_eV": -634825.7528630308, "stress_GPa": [[0.3214, -0.0, -0.0], [-0.0, -1.0059, -0.0237], [-0.0, -0.0237, -0.8578]], "total_site_moment_bohr_magnetons": 0.0, "start_made_by": "relaxation in the learned potential PET-OMat", "start_angstrom": {"symbols": ["Cu", "Cu", "Cu", "Cu", "Cu", "Cu", "Cu", "Cu", "Cu", "Cu", "Cu", "Cu", "Cu", "Cu", "Cu", "Cu", "Cu", "Cu", "Cu", "Cu", "Cu", "Cu", "Cu", "Cu", "Cu", "Cu", "Cu", "Cu", "Cu", "Cu", "Cu", "Cu", "Cu", "Cu", "Cu", "Cu", "Cu", "Cu", "Cu", "Cu", "Cu", "Cu", "Cu", "Cu", "Cu", "Cu", "Cu", "Cu", "Cu", "Cu", "Cu", "Cu", "Cu", "Cu", "Cu", "Cu", "Cu", "Cu", "Cu", "Cu", "Cu", "Cu", "Cu", "Cu", "Cu", "Cu", "Cu", "Cu", "Cu", "Cu", "Cu", "Cu", "Cu", "Cu", "Cu", "Cu", "Cu", "Cu", "Cu", "Cu", "Cu", "Cu", "Cu", "Cu", "Cu", "Cu", "Cu", "Cu", "Cu", "Cu", "Cu", "Cu", "Cu", "Cu", "Cu", "As"], "cell": [[7.587539, 0.0, 0.0], [0.0, 7.587539, 0.0], [0.0, 2.402721, 19.598203]], "positions": [[5.689064, 9.376524, 15.151425], [6.954366, 3.924676, 15.785611], [5.689064, 6.054473, 16.298977], [6.953717, 8.135834, 16.916156], [5.689064, 2.651978, 17.540705], [6.954057, 4.783451, 18.110077], [5.689064, 6.878641, 18.700481], [6.954479, 8.973954, 19.309119], [0.632321, 1.110736, 0.297576], [1.895295, 3.216997, 0.899144], [0.629936, 5.304086, 1.505261], [1.895295, 7.428299, 2.067444], [0.639793, 1.955596, 2.680464], [1.895295, 4.042881, 3.320792], [0.63127, 6.170097, 3.842805], [1.895295, 0.709919, 4.450541], [6.95478, 7.334273, 14.473823], [6.954792, 3.097998, 13.500467], [5.689064, 5.157524, 13.950268], [0.632837, 6.930304, 12.375072], [6.953814, 8.972089, 11.889857], [0.632151, 3.621412, 11.44322], [6.95501, 5.649186, 10.70319], [0.629911, 7.736003, 10.039042], [6.956258, 2.340843, 9.631819], [0.628932, 4.431415, 8.967701], [6.956978, 6.451718, 8.203714], [0.636525, 1.106534, 7.787727], [6.964004, 3.155262, 7.297847], [1.895295, 4.938702, 5.694345], [0.636939, 7.017717, 6.138369], [0.660563, 2.756175, 5.161337], [0.630911, 9.376738, 15.153693], [1.895295, 3.925159, 15.785565], [0.631025, 6.054836, 16.299558], [1.895295, 8.13604, 16.918817], [0.63108, 2.652436, 17.543316], [1.895295, 4.784239, 18.112332], [0.630757, 6.879699, 18.704088], [1.895295, 8.973779, 19.314853], [3.158268, 1.110736, 0.297576], [4.421251, 3.21546, 0.89504], [3.160653, 5.304086, 1.505261], [4.422204, 7.429573, 2.06536], [3.150796, 1.955596, 2.680464], [4.419744, 4.050108, 3.3071], [3.15932, 6.170097, 3.842805], [4.415261, 0.694303, 4.446324], [1.895295, 7.334715, 14.473921], [1.895295, 3.095298, 13.500118], [0.631247, 5.159975, 13.945271], [3.157752, 6.930304, 12.375072], [1.895295, 8.974933, 11.879843], [3.158438, 3.621412, 11.44322], [1.895295, 5.652158, 10.693486], [3.160678, 7.736003, 10.039042], [1.895295, 2.342888, 9.621812], [3.161657, 4.431415, 8.967701], [1.895295, 6.45689, 8.204414], [3.154064, 1.106534, 7.787727], [1.895295, 3.165972, 7.282464], [4.400887, 4.965033, 5.711875], [3.15365, 7.017717, 6.138369], [3.130026, 2.756175, 5.161337], [3.159678, 9.376738, 15.153693], [4.423762, 3.924676, 15.785611], [3.159564, 6.054836, 16.299558], [4.424411, 8.135834, 16.916156], [3.15951, 2.652436, 17.543316], [4.424072, 4.783451, 18.110077], [3.159833, 6.879699, 18.704088], [4.423649, 8.973954, 19.309119], [5.689064, 1.107577, 0.290205], [6.956877, 3.21546, 0.89504], [5.689064, 5.306616, 1.496481], [6.955924, 7.429573, 2.06536], [5.689064, 1.946207, 2.643284], [6.958384, 4.050108, 3.3071], [5.689064, 6.172371, 3.84225], [6.962868, 0.694303, 4.446324], [4.423349, 7.334273, 14.473823], [4.423337, 3.097998, 13.500467], [3.159342, 5.159975, 13.945271], [5.689064, 6.92598, 12.383582], [4.424314, 8.972089, 11.889857], [5.689064, 3.620034, 11.445738], [4.423118, 5.649186, 10.70319], [5.689064, 7.725201, 10.061372], [4.42187, 2.340843, 9.631819], [5.689064, 4.431638, 8.973433], [4.42115, 6.451718, 8.203714], [5.689064, 1.081189, 7.839157], [4.414124, 3.155262, 7.297847], [6.977241, 4.965033, 5.711875], [5.689064, 7.004151, 6.150298], [5.689064, 2.735066, 5.197516]]}, "relaxed_by_dft_angstrom": {"symbols": ["Cu", "Cu", "Cu", "Cu", "Cu", "Cu", "Cu", "Cu", "Cu", "Cu", "Cu", "Cu", "Cu", "Cu", "Cu", "Cu", "Cu", "Cu", "Cu", "Cu", "Cu", "Cu", "Cu", "Cu", "Cu", "Cu", "Cu", "Cu", "Cu", "Cu", "Cu", "Cu", "Cu", "Cu", "Cu", "Cu", "Cu", "Cu", "Cu", "Cu", "Cu", "Cu", "Cu", "Cu", "Cu", "Cu", "Cu", "Cu", "Cu", "Cu", "Cu", "Cu", "Cu", "Cu", "Cu", "Cu", "Cu", "Cu", "Cu", "Cu", "Cu", "Cu", "Cu", "Cu", "Cu", "Cu", "Cu", "Cu", "Cu", "Cu", "Cu", "Cu", "Cu", "Cu", "Cu", "Cu", "Cu", "Cu", "Cu", "Cu", "Cu", "Cu", "Cu", "Cu", "Cu", "Cu", "Cu", "Cu", "Cu", "Cu", "Cu", "Cu", "Cu", "Cu", "Cu", "As"], "cell": [[7.587539, 0.0, 0.0], [0.0, 7.587539, 0.0], [0.0, 2.402721, 19.598203]], "positions": [[5.689064, 9.383916, 15.153551], [6.954886, 3.924368, 15.785065], [5.689064, 6.054531, 16.303657], [6.95282, 8.138776, 16.916675], [5.689064, 2.654851, 17.542074], [6.9542, 4.783654, 18.114364], [5.689064, 6.878466, 18.703091], [6.95423, 8.974887, 19.311044], [0.632567, 1.109646, 0.297953], [1.895295, 3.213443, 0.903174], [0.629244, 5.304117, 1.501509], [1.895295, 7.430791, 2.070372], [0.640915, 1.952832, 2.684149], [1.895295, 4.045851, 3.315321], [0.631081, 6.173417, 3.84251], [1.895295, 0.706578, 4.455655], [6.954138, 7.335403, 14.479365], [6.954979, 3.105247, 13.494127], [5.689064, 5.163105, 13.960501], [0.632442, 6.929591, 12.375654], [6.954035, 8.97636, 11.88244], [0.632323, 3.617761, 11.430088], [6.955137, 5.649751, 10.696077], [0.630138, 7.738291, 10.044183], [6.954584, 2.338009, 9.621019], [0.629271, 4.427402, 8.963628], [6.957232, 6.452811, 8.214033], [0.636462, 1.09787, 7.793355], [6.967755, 3.15041, 7.289551], [1.895295, 4.929673, 5.682203], [0.639151, 7.005039, 6.144953], [0.663503, 2.761765, 5.148816], [0.629969, 9.382678, 15.15517], [1.895295, 3.925814, 15.786528], [0.630551, 6.056, 16.304246], [1.895295, 8.140098, 16.920032], [0.631255, 2.652435, 17.542481], [1.895295, 4.78468, 18.114502], [0.629827, 6.878102, 18.704362], [1.895295, 8.973656, 19.317429], [3.158022, 1.109646, 0.297953], [4.42337, 3.212882, 0.904481], [3.161345, 5.304117, 1.501509], [4.422549, 7.433455, 2.07281], [3.149675, 1.952832, 2.684149], [4.418679, 4.053595, 3.304368], [3.159508, 6.173417, 3.84251], [4.416412, 0.692743, 4.457575], [1.895295, 7.334882, 14.480884], [1.895295, 3.101738, 13.496719], [0.631567, 5.16548, 13.959516], [3.158147, 6.929591, 12.375654], [1.895295, 8.977722, 11.875719], [3.158266, 3.617761, 11.430088], [1.895295, 5.649607, 10.68994], [3.160451, 7.738291, 10.044183], [1.895295, 2.340154, 9.614429], [3.161318, 4.427402, 8.963628], [1.895295, 6.462461, 8.220002], [3.154127, 1.09787, 7.793355], [1.895295, 3.15612, 7.276259], [4.39712, 4.958916, 5.697509], [3.151439, 7.005039, 6.144953], [3.127087, 2.761765, 5.148816], [3.16062, 9.382678, 15.15517], [4.423242, 3.924368, 15.785065], [3.160038, 6.056, 16.304246], [4.425308, 8.138776, 16.916675], [3.159334, 2.652435, 17.542481], [4.423928, 4.783654, 18.114364], [3.160762, 6.878102, 18.704362], [4.423898, 8.974887, 19.311044], [5.689064, 1.105644, 0.29616], [6.954758, 3.212882, 0.904481], [5.689064, 5.307613, 1.497275], [6.95558, 7.433455, 2.07281], [5.689064, 1.944997, 2.657083], [6.959449, 4.053595, 3.304368], [5.689064, 6.177056, 3.84432], [6.961716, 0.692743, 4.457575], [4.42399, 7.335403, 14.479365], [4.423149, 3.105247, 13.494127], [3.159023, 5.16548, 13.959516], [5.689064, 6.926772, 12.38061], [4.424094, 8.97636, 11.88244], [5.689064, 3.616196, 11.431051], [4.422991, 5.649751, 10.696077], [5.689064, 7.730269, 10.059313], [4.423544, 2.338009, 9.621019], [5.689064, 4.428248, 8.968125], [4.420896, 6.452811, 8.214033], [5.689064, 1.078887, 7.830925], [4.410374, 3.15041, 7.289551], [6.981008, 4.958916, 5.697509], [5.689064, 6.986254, 6.155589], [5.689064, 2.751619, 5.180172]]}}, {"cell": "clean Σ5(100) twist boundary", "dft_version": "0.2.0", "k_mesh": [4, 4, 2], "energy_eV": -663116.5369925527, "stress_GPa": [[1.9178, -0.0, -0.0], [-0.0, 1.9178, -0.0], [-0.0, -0.0, 0.3681]], "total_site_moment_bohr_magnetons": 0.0, "start_made_by": "relaxation in the learned potential PET-OMat", "start_angstrom": {"symbols": ["Cu", "Cu", "Cu", "Cu", "Cu", "Cu", "Cu", "Cu", "Cu", "Cu", "Cu", "Cu", "Cu", "Cu", "Cu", "Cu", "Cu", "Cu", "Cu", "Cu", "Cu", "Cu", "Cu", "Cu", "Cu", "Cu", "Cu", "Cu", "Cu", "Cu", "Cu", "Cu", "Cu", "Cu", "Cu", "Cu", "Cu", "Cu", "Cu", "Cu", "Cu", "Cu", "Cu", "Cu", "Cu", "Cu", "Cu", "Cu", "Cu", "Cu", "Cu", "Cu", "Cu", "Cu", "Cu", "Cu", "Cu", "Cu", "Cu", "Cu", "Cu", "Cu", "Cu", "Cu", "Cu", "Cu", "Cu", "Cu", "Cu", "Cu", "Cu", "Cu", "Cu", "Cu", "Cu", "Cu", "Cu", "Cu", "Cu", "Cu", "Cu", "Cu", "Cu", "Cu", "Cu", "Cu", "Cu", "Cu", "Cu", "Cu", "Cu", "Cu", "Cu", "Cu", "Cu", "Cu", "Cu", "Cu", "Cu", "Cu"], "cell": [[7.587539, -2.52918, 0.0], [2.52918, 7.587539, 0.0], [0.0, 0.0, 18.470154]], "positions": [[7.261656, 2.404228, 14.941692], [2.287667, 2.34322, 14.941692], [2.275986, 4.945088, 14.718425], [9.851844, 5.017777, 14.941692], [7.407034, -0.10159, 14.941692], [8.618643, 3.662441, 16.676034], [3.520868, 3.698556, 16.676034], [6.051698, 1.131611, 16.676034], [1.011396, 1.151319, 16.74681], [8.616992, 1.171027, 16.676034], [9.851674, 4.936952, 0.010568], [7.326209, -0.10142, 0.010568], [7.342481, 2.404058, 0.010568], [2.287837, 2.424045, 0.010568], [2.275986, 4.945088, 0.010568], [1.011396, 1.151319, 1.74448], [8.616992, 1.171027, 1.815255], [8.618643, 3.662441, 1.815255], [3.520868, 3.698556, 1.815255], [6.051698, 1.131611, 1.815255], [2.287667, 2.34322, 3.549598], [2.275986, 4.945088, 3.772865], [4.793484, 2.488598, 3.549598], [7.407034, -0.10159, 3.549598], [7.261656, 2.404228, 3.549598], [8.144241, 2.110033, 12.784675], [2.581862, 3.225805, 12.784675], [9.557648, 4.135192, 12.784675], [6.524449, 0.192605, 12.784675], [1.011396, 1.151319, 13.007942], [2.275986, 4.945088, 10.979556], [4.32593, 3.430202, 11.050332], [6.320052, 1.936674, 11.050332], [8.348638, 0.365964, 11.050332], [7.81358, 3.930795, 11.050332], [6.58921, 0.144246, 9.245645], [1.011396, 1.151319, 9.245645], [8.07948, 2.158392, 9.245645], [2.533503, 3.161043, 9.245645], [9.606008, 4.199954, 9.245645], [8.348638, 0.365964, 7.440958], [2.755221, 1.401616, 7.440958], [2.275986, 4.945088, 7.511734], [4.32593, 3.430202, 7.440958], [6.320052, 1.936674, 7.440958], [2.581862, 3.225805, 5.706615], [9.557648, 4.135192, 5.706615], [6.524449, 0.192605, 5.706615], [1.011396, 1.151319, 5.483348], [8.144241, 2.110033, 5.706615], [2.203297, -0.124952, 14.941692], [7.346026, 4.872399, 14.941692], [4.805165, -0.113271, 14.718425], [4.793484, 2.488598, 14.941692], [4.877854, 4.956769, 14.941692], [3.560284, 1.133261, 16.676034], [6.050047, -1.359803, 16.676034], [3.522518, 6.18997, 16.676034], [6.069755, 3.680498, 16.74681], [6.087813, 6.229386, 16.676034], [4.793315, 2.407773, 0.010568], [4.797029, 4.956939, 0.010568], [2.284122, -0.125121, 0.010568], [7.346196, 4.953224, 0.010568], [4.805165, -0.113271, 0.010568], [6.069755, 3.680498, 1.74448], [6.087813, 6.229386, 1.815255], [3.560284, 1.133261, 1.815255], [6.050047, -1.359803, 1.815255], [3.522518, 6.18997, 1.815255], [7.346026, 4.872399, 3.549598], [4.805165, -0.113271, 3.772865], [9.851844, 5.017777, 3.549598], [4.877854, 4.956769, 3.549598], [2.203297, -0.124952, 3.549598], [3.085882, -0.419147, 12.784675], [7.640221, 5.754985, 12.784675], [4.499289, 1.606012, 12.784675], [3.995269, 5.250964, 12.784675], [6.069755, 3.680498, 13.007942], [4.805165, -0.113271, 10.979556], [6.85511, -1.628157, 11.050332], [3.790872, 6.995033, 11.050332], [5.819459, 5.424323, 11.050332], [2.755221, 1.401616, 11.050332], [4.060031, 5.202605, 9.245645], [6.069755, 3.680498, 9.245645], [3.021121, -0.370788, 9.245645], [7.591862, 5.690223, 9.245645], [4.547649, 1.670774, 9.245645], [5.819459, 5.424323, 7.440958], [7.81358, 3.930795, 7.440958], [4.805165, -0.113271, 7.511734], [6.85511, -1.628157, 7.440958], [3.790872, 6.995033, 7.440958], [7.640221, 5.754985, 5.706615], [4.499289, 1.606012, 5.706615], [3.995269, 5.250964, 5.706615], [6.069755, 3.680498, 5.483348], [3.085882, -0.419147, 5.706615]]}, "relaxed_by_dft_angstrom": {"symbols": ["Cu", "Cu", "Cu", "Cu", "Cu", "Cu", "Cu", "Cu", "Cu", "Cu", "Cu", "Cu", "Cu", "Cu", "Cu", "Cu", "Cu", "Cu", "Cu", "Cu", "Cu", "Cu", "Cu", "Cu", "Cu", "Cu", "Cu", "Cu", "Cu", "Cu", "Cu", "Cu", "Cu", "Cu", "Cu", "Cu", "Cu", "Cu", "Cu", "Cu", "Cu", "Cu", "Cu", "Cu", "Cu", "Cu", "Cu", "Cu", "Cu", "Cu", "Cu", "Cu", "Cu", "Cu", "Cu", "Cu", "Cu", "Cu", "Cu", "Cu", "Cu", "Cu", "Cu", "Cu", "Cu", "Cu", "Cu", "Cu", "Cu", "Cu", "Cu", "Cu", "Cu", "Cu", "Cu", "Cu", "Cu", "Cu", "Cu", "Cu", "Cu", "Cu", "Cu", "Cu", "Cu", "Cu", "Cu", "Cu", "Cu", "Cu", "Cu", "Cu", "Cu", "Cu", "Cu", "Cu", "Cu", "Cu", "Cu", "Cu"], "cell": [[7.587539, -2.52918, 0.0], [2.52918, 7.587539, 0.0], [0.0, 0.0, 18.470154]], "positions": [[7.261656, 2.404228, 14.941692], [2.287667, 2.34322, 14.941692], [2.275986, 4.945088, 14.718425], [9.851844, 5.017777, 14.941692], [7.407034, -0.10159, 14.941692], [8.618643, 3.662441, 16.676035], [3.520868, 3.698556, 16.676035], [6.051698, 1.131611, 16.676035], [1.011396, 1.151319, 16.74681], [8.616992, 1.171027, 16.676035], [9.851674, 4.936952, 0.010568], [7.326209, -0.10142, 0.010568], [7.342481, 2.404058, 0.010568], [2.287836, 2.424045, 0.010568], [2.275986, 4.945088, 0.010568], [1.011396, 1.151319, 1.744479], [8.616992, 1.171027, 1.815255], [8.618643, 3.662441, 1.815255], [3.520868, 3.698556, 1.815255], [6.051698, 1.131611, 1.815255], [2.287667, 2.34322, 3.549598], [2.275986, 4.945088, 3.772865], [4.793484, 2.488598, 3.549598], [7.407034, -0.10159, 3.549598], [7.261656, 2.404228, 3.549598], [8.144241, 2.110032, 12.784675], [2.581862, 3.225805, 12.784675], [9.557649, 4.135192, 12.784675], [6.524449, 0.192605, 12.784675], [1.011396, 1.151319, 13.007942], [2.275986, 4.945088, 10.979556], [4.32593, 3.430202, 11.050332], [6.320052, 1.936674, 11.050332], [8.348638, 0.365964, 11.050332], [7.81358, 3.930795, 11.050332], [6.58921, 0.144246, 9.245645], [1.011396, 1.151319, 9.245645], [8.07948, 2.158392, 9.245645], [2.533503, 3.161043, 9.245645], [9.606008, 4.199954, 9.245645], [8.348638, 0.365964, 7.440958], [2.755221, 1.401616, 7.440958], [2.275986, 4.945088, 7.511733], [4.32593, 3.430202, 7.440958], [6.320052, 1.936674, 7.440958], [2.581862, 3.225805, 5.706615], [9.557649, 4.135192, 5.706615], [6.524449, 0.192605, 5.706615], [1.011396, 1.151319, 5.483348], [8.144241, 2.110032, 5.706615], [2.203297, -0.124952, 14.941692], [7.346026, 4.872399, 14.941692], [4.805165, -0.113271, 14.718425], [4.793484, 2.488598, 14.941692], [4.877854, 4.956769, 14.941692], [3.560283, 1.133261, 16.676035], [6.050047, -1.359803, 16.676035], [3.522518, 6.18997, 16.676035], [6.069755, 3.680498, 16.74681], [6.087813, 6.229386, 16.676035], [4.793315, 2.407773, 0.010568], [4.797029, 4.956939, 0.010568], [2.284122, -0.125122, 0.010568], [7.346196, 4.953224, 0.010568], [4.805165, -0.113271, 0.010568], [6.069755, 3.680498, 1.744479], [6.087813, 6.229386, 1.815255], [3.560283, 1.133261, 1.815255], [6.050047, -1.359803, 1.815255], [3.522518, 6.18997, 1.815255], [7.346026, 4.872399, 3.549598], [4.805165, -0.113271, 3.772865], [9.851844, 5.017777, 3.549598], [4.877854, 4.956769, 3.549598], [2.203297, -0.124952, 3.549598], [3.085882, -0.419147, 12.784675], [7.640221, 5.754985, 12.784675], [4.499289, 1.606012, 12.784675], [3.995269, 5.250964, 12.784675], [6.069755, 3.680498, 13.007942], [4.805165, -0.113271, 10.979556], [6.85511, -1.628158, 11.050332], [3.790872, 6.995033, 11.050332], [5.819459, 5.424323, 11.050332], [2.755221, 1.401616, 11.050332], [4.060031, 5.202605, 9.245645], [6.069755, 3.680498, 9.245645], [3.02112, -0.370788, 9.245645], [7.591862, 5.690223, 9.245645], [4.547648, 1.670774, 9.245645], [5.819459, 5.424323, 7.440958], [7.81358, 3.930795, 7.440958], [4.805165, -0.113271, 7.511733], [6.85511, -1.628158, 7.440958], [3.790872, 6.995033, 7.440958], [7.640221, 5.754985, 5.706615], [4.499289, 1.606012, 5.706615], [3.995269, 5.250964, 5.706615], [6.069755, 3.680498, 5.483348], [3.085882, -0.419147, 5.706615]]}}, {"cell": "Σ5(100) twist boundary with one As", "site": "in place of one Cu, 0.1 Å from site 1, with like sites only 2.35 Å apart, 10 neighbours at 2.37–2.70 Å and the next at 3.35", "energy_from_the_grain_eV": -0.516, "k_mesh": [4, 4, 2], "energy_eV": -661350.1077765995, "stress_GPa": [[1.3262, 0.0296, -0.1486], [0.0296, 1.3308, -0.0332], [-0.1486, -0.0332, -0.2575]], "total_site_moment_bohr_magnetons": 0.0, "start_made_by": "relaxation in the learned potential PET-OMat", "start_angstrom": {"symbols": ["Cu", "Cu", "Cu", "Cu", "Cu", "Cu", "Cu", "Cu", "Cu", "Cu", "Cu", "Cu", "Cu", "Cu", "Cu", "Cu", "Cu", "Cu", "Cu", "Cu", "Cu", "Cu", "Cu", "Cu", "Cu", "Cu", "Cu", "Cu", "Cu", "Cu", "Cu", "Cu", "Cu", "Cu", "Cu", "Cu", "Cu", "Cu", "Cu", "Cu", "Cu", "Cu", "Cu", "Cu", "Cu", "Cu", "Cu", "Cu", "Cu", "Cu", "Cu", "Cu", "Cu", "As", "Cu", "Cu", "Cu", "Cu", "Cu", "Cu", "Cu", "Cu", "Cu", "Cu", "Cu", "Cu", "Cu", "Cu", "Cu", "Cu", "Cu", "Cu", "Cu", "Cu", "Cu", "Cu", "Cu", "Cu", "Cu", "Cu", "Cu", "Cu", "Cu", "Cu", "Cu", "Cu", "Cu", "Cu", "Cu", "Cu", "Cu", "Cu", "Cu", "Cu", "Cu", "Cu", "Cu", "Cu", "Cu", "Cu"], "cell": [[7.587539, -2.52918, 0.0], [2.52918, 7.587539, 0.0], [0.0, 0.0, 18.470154]], "positions": [[7.376766, 2.416916, 14.987317], [2.331007, 2.365717, 14.931308], [2.293687, 4.971934, 14.718695], [9.9463, 5.011224, 14.959262], [7.471578, -0.100456, 14.920946], [8.706888, 3.676229, 16.71255], [3.588674, 3.736677, 16.671194], [6.124382, 1.122763, 16.695211], [1.071546, 1.173469, 16.766559], [8.685939, 1.172402, 16.698875], [9.92593, 4.952654, 0.034605], [7.386434, -0.090953, 0.028791], [7.41097, 2.413829, 0.029054], [2.356936, 2.445975, 0.029584], [2.356519, 4.952762, 0.025809], [1.073823, 1.175826, 1.760589], [8.682656, 1.178425, 1.829979], [8.690896, 3.671572, 1.819842], [3.588208, 3.716332, 1.842457], [6.119599, 1.137965, 1.830723], [2.36517, 2.348853, 3.568575], [2.305501, 4.9448, 3.779388], [4.870292, 2.491565, 3.550679], [7.468903, -0.080066, 3.582796], [7.324282, 2.425383, 3.540404], [8.073858, 2.106598, 12.765987], [2.457547, 3.226019, 12.736839], [9.464521, 4.145415, 12.811364], [6.483784, 0.154769, 12.773385], [0.986865, 1.132916, 12.999032], [2.203922, 4.95334, 10.967445], [4.250102, 3.415568, 11.047104], [6.244519, 1.925682, 11.052677], [8.27124, 0.358327, 11.022857], [7.749068, 3.926928, 11.034511], [6.515407, 0.137214, 9.241712], [0.944282, 1.141962, 9.239783], [8.008739, 2.153827, 9.239926], [2.46622, 3.156259, 9.242249], [9.537345, 4.198348, 9.237632], [8.279483, 0.359093, 7.450125], [2.6933, 1.395134, 7.447043], [2.212158, 4.948661, 7.511297], [4.261923, 3.422632, 7.437082], [6.249683, 1.929562, 7.435404], [2.501051, 3.229336, 5.731327], [9.47662, 4.137229, 5.685177], [6.46763, 0.184504, 5.704546], [0.985528, 1.14434, 5.49288], [8.083792, 2.100955, 5.721993], [2.265339, -0.085198, 14.972391], [7.472336, 4.870909, 14.92952], [4.840647, -0.192343, 14.719779], [4.883539, 2.511816, 14.932223], [4.973934, 5.050709, 14.891939], [3.609862, 1.144886, 16.717763], [6.124961, -1.358301, 16.687541], [3.604005, 6.208694, 16.695871], [6.162721, 3.723408, 16.768835], [6.164746, 6.244205, 16.696032], [4.864454, 2.429034, 0.041634], [4.869278, 4.972571, 0.028013], [2.350867, -0.106743, 0.032603], [7.420217, 4.966021, 0.032187], [4.874715, -0.102181, 0.029964], [6.135787, 3.703123, 1.761981], [6.15574, 6.238302, 1.831673], [3.626723, 1.148608, 1.822589], [6.115886, -1.348993, 1.839334], [3.59381, 6.199747, 1.82921], [7.427197, 4.872247, 3.569374], [4.834615, -0.113847, 3.777534], [9.930021, 5.018559, 3.551249], [4.943069, 4.982727, 3.584288], [2.267, -0.098847, 3.540346], [3.004258, -0.462544, 12.783011], [7.551582, 5.756231, 12.753791], [4.393091, 1.58489, 12.816532], [3.909836, 5.235821, 12.77095], [6.058247, 3.700297, 12.964366], [4.732785, -0.106479, 10.985827], [6.789819, -1.641152, 11.042321], [3.713496, 6.986822, 11.046366], [5.741789, 5.412547, 11.028833], [2.688266, 1.384207, 11.043463], [3.989326, 5.196117, 9.239949], [5.999704, 3.669387, 9.241917], [2.951866, -0.379033, 9.242673], [7.524875, 5.6929, 9.244681], [4.479831, 1.665896, 9.242937], [5.751889, 5.416117, 7.450768], [7.750871, 3.927069, 7.447587], [4.739844, -0.108523, 7.510804], [6.79192, -1.633704, 7.434058], [3.720749, 6.988319, 7.433232], [7.559952, 5.759745, 5.729777], [4.417373, 1.608296, 5.684204], [3.939327, 5.239359, 5.706104], [6.043256, 3.67209, 5.494423], [3.024916, -0.430692, 5.720912]]}, "relaxed_by_dft_angstrom": {"symbols": ["Cu", "Cu", "Cu", "Cu", "Cu", "Cu", "Cu", "Cu", "Cu", "Cu", "Cu", "Cu", "Cu", "Cu", "Cu", "Cu", "Cu", "Cu", "Cu", "Cu", "Cu", "Cu", "Cu", "Cu", "Cu", "Cu", "Cu", "Cu", "Cu", "Cu", "Cu", "Cu", "Cu", "Cu", "Cu", "Cu", "Cu", "Cu", "Cu", "Cu", "Cu", "Cu", "Cu", "Cu", "Cu", "Cu", "Cu", "Cu", "Cu", "Cu", "Cu", "Cu", "Cu", "As", "Cu", "Cu", "Cu", "Cu", "Cu", "Cu", "Cu", "Cu", "Cu", "Cu", "Cu", "Cu", "Cu", "Cu", "Cu", "Cu", "Cu", "Cu", "Cu", "Cu", "Cu", "Cu", "Cu", "Cu", "Cu", "Cu", "Cu", "Cu", "Cu", "Cu", "Cu", "Cu", "Cu", "Cu", "Cu", "Cu", "Cu", "Cu", "Cu", "Cu", "Cu", "Cu", "Cu", "Cu", "Cu", "Cu"], "cell": [[7.587539, -2.52918, 0.0], [2.52918, 7.587539, 0.0], [0.0, 0.0, 18.470154]], "positions": [[7.370092, 2.42249, 14.98013], [2.334082, 2.364334, 14.931886], [2.285028, 4.977804, 14.717675], [9.943731, 5.016858, 14.956169], [7.476091, -0.097687, 14.921134], [8.705004, 3.677571, 16.712775], [3.585746, 3.736143, 16.670588], [6.125651, 1.125121, 16.698739], [1.069761, 1.173662, 16.770636], [8.684316, 1.175281, 16.694674], [9.923455, 4.952075, 0.036773], [7.383962, -0.090053, 0.032034], [7.412114, 2.410516, 0.028201], [2.354952, 2.450762, 0.029515], [2.357049, 4.954018, 0.02931], [1.070516, 1.17919, 1.762378], [8.680857, 1.177445, 1.833474], [8.690453, 3.668666, 1.822609], [3.59022, 3.719282, 1.843034], [6.116786, 1.14006, 1.831768], [2.362738, 2.352595, 3.568261], [2.309129, 4.945841, 3.778454], [4.867974, 2.491854, 3.550105], [7.463195, -0.078667, 3.583404], [7.323449, 2.427475, 3.540194], [8.077654, 2.099932, 12.762339], [2.461698, 3.230444, 12.735179], [9.467523, 4.140666, 12.809068], [6.485581, 0.151296, 12.769455], [0.986862, 1.137275, 12.995527], [2.207458, 4.952923, 10.959332], [4.251472, 3.417896, 11.044327], [6.247416, 1.923328, 11.05013], [8.273996, 0.357336, 11.017155], [7.750302, 3.924449, 11.035823], [6.517665, 0.136802, 9.238441], [0.94507, 1.140603, 9.237342], [8.00756, 2.153354, 9.237994], [2.469576, 3.152672, 9.240772], [9.538055, 4.200191, 9.235376], [8.282699, 0.359923, 7.450368], [2.695388, 1.39116, 7.446657], [2.211826, 4.946114, 7.513746], [4.262867, 3.421888, 7.438712], [6.249241, 1.927187, 7.434841], [2.504973, 3.226849, 5.732813], [9.479353, 4.133306, 5.687903], [6.46846, 0.180911, 5.707972], [0.985489, 1.145674, 5.4941], [8.084159, 2.098921, 5.719613], [2.26218, -0.089559, 14.97132], [7.468489, 4.879666, 14.93392], [4.840778, -0.186115, 14.72544], [4.880298, 2.505244, 14.942884], [4.969022, 5.043404, 14.895623], [3.604896, 1.143714, 16.72562], [6.124628, -1.353923, 16.68853], [3.60053, 6.208238, 16.69516], [6.159983, 3.720172, 16.772768], [6.16267, 6.244522, 16.694934], [4.861078, 2.429068, 0.046504], [4.868312, 4.974564, 0.025601], [2.348082, -0.106383, 0.035234], [7.42153, 4.964613, 0.030961], [4.872384, -0.102616, 0.031837], [6.136442, 3.703561, 1.760124], [6.154768, 6.236604, 1.832638], [3.621247, 1.149413, 1.82225], [6.114237, -1.351231, 1.840252], [3.594918, 6.205447, 1.830022], [7.423675, 4.872738, 3.569333], [4.83422, -0.113, 3.774219], [9.926898, 5.019198, 3.554701], [4.94121, 4.984311, 3.583151], [2.26553, -0.095855, 3.541553], [3.009575, -0.458149, 12.783979], [7.551712, 5.755365, 12.758181], [4.405939, 1.589907, 12.81165], [3.915374, 5.237776, 12.765236], [6.058677, 3.698204, 12.964373], [4.734812, -0.108786, 10.981962], [6.788826, -1.641509, 11.041987], [3.713208, 6.988388, 11.044375], [5.743124, 5.4137, 11.028884], [2.690658, 1.385406, 11.046328], [3.992634, 5.196875, 9.235964], [6.000215, 3.668543, 9.241578], [2.9497, -0.380239, 9.243594], [7.526891, 5.689623, 9.24435], [4.480613, 1.665255, 9.242124], [5.755742, 5.416989, 7.451166], [7.751319, 3.925732, 7.447005], [4.738533, -0.111858, 7.512904], [6.792613, -1.633202, 7.432949], [3.721221, 6.98602, 7.430829], [7.563618, 5.757191, 5.728253], [4.420503, 1.606578, 5.684489], [3.94245, 5.235813, 5.708495], [6.04059, 3.669949, 5.495477], [3.026562, -0.433592, 5.718309]]}}, {"cell": "Σ5(100) twist boundary with one As", "site": "in place of one Cu, 0.0 Å from site 2, 12 neighbours at 2.63–2.67 Å and the next at 3.55", "energy_from_the_grain_eV": -0.355, "k_mesh": [4, 4, 2], "energy_eV": -661349.9437899962, "stress_GPa": [[1.3493, 0.0, 0.0], [0.0, 1.3493, -0.0], [0.0, -0.0, -0.394]], "total_site_moment_bohr_magnetons": 0.0, "start_made_by": "relaxation in the learned potential PET-OMat", "start_angstrom": {"symbols": ["Cu", "Cu", "Cu", "Cu", "Cu", "Cu", "Cu", "Cu", "Cu", "Cu", "Cu", "Cu", "Cu", "Cu", "Cu", "Cu", "Cu", "Cu", "Cu", "Cu", "Cu", "As", "Cu", "Cu", "Cu", "Cu", "Cu", "Cu", "Cu", "Cu", "Cu", "Cu", "Cu", "Cu", "Cu", "Cu", "Cu", "Cu", "Cu", "Cu", "Cu", "Cu", "Cu", "Cu", "Cu", "Cu", "Cu", "Cu", "Cu", "Cu", "Cu", "Cu", "Cu", "Cu", "Cu", "Cu", "Cu", "Cu", "Cu", "Cu", "Cu", "Cu", "Cu", "Cu", "Cu", "Cu", "Cu", "Cu", "Cu", "Cu", "Cu", "Cu", "Cu", "Cu", "Cu", "Cu", "Cu", "Cu", "Cu", "Cu", "Cu", "Cu", "Cu", "Cu", "Cu", "Cu", "Cu", "Cu", "Cu", "Cu", "Cu", "Cu", "Cu", "Cu", "Cu", "Cu", "Cu", "Cu", "Cu", "Cu"], "cell": [[7.587539, -2.52918, 0.0], [2.52918, 7.587539, 0.0], [0.0, 0.0, 18.470154]], "positions": [[7.261096, 2.407808, 14.940894], [2.288272, 2.345411, 14.940894], [2.276703, 4.948557, 14.719918], [9.852673, 5.022523, 14.940894], [7.408965, -0.098011, 14.940413], [8.619962, 3.666379, 16.668445], [3.520983, 3.701555, 16.668445], [6.05121, 1.135795, 16.669169], [1.012113, 1.154788, 16.740705], [8.61724, 1.175097, 16.668445], [9.854852, 4.943434, -0.001793], [7.325198, -0.097467, -0.002174], [7.340185, 2.409987, -0.001793], [2.286093, 2.424501, -0.001793], [2.276703, 4.948557, -0.00363], [1.012113, 1.154788, 1.73854], [8.597696, 1.159965, 1.785844], [8.60483, 3.685923, 1.785844], [3.536115, 3.682011, 1.785844], [6.049822, 1.133036, 1.800495], [2.29071, 2.325322, 3.557254], [2.276703, 4.948557, 3.81331], [4.808763, 2.46918, 3.543925], [7.384865, -0.112682, 3.543925], [7.241006, 2.40537, 3.557254], [8.146488, 2.113337, 12.789863], [2.582743, 3.230803, 12.789863], [9.558202, 4.137131, 12.789863], [6.524532, 0.198308, 12.790437], [1.012113, 1.154788, 13.01238], [2.276703, 4.948557, 10.987477], [4.326632, 3.433341, 11.060818], [6.320709, 1.940975, 11.062093], [8.349026, 0.369448, 11.060818], [7.814313, 3.934593, 11.060818], [6.587388, 0.145552, 9.263579], [1.012113, 1.154788, 9.263185], [8.078284, 2.160895, 9.262303], [2.535185, 3.162599, 9.262303], [9.60576, 4.205335, 9.262303], [8.344335, 0.364649, 7.467791], [2.760909, 1.4013, 7.461858], [2.276703, 4.948557, 7.536531], [4.331431, 3.42865, 7.467791], [6.316985, 1.935172, 7.461858], [2.573045, 3.19672, 5.7526], [9.5679, 4.171214, 5.7526], [6.525948, 0.193254, 5.716094], [1.012113, 1.154788, 5.496553], [8.112405, 2.123035, 5.7526], [2.2028, -0.121593, 14.940413], [7.346853, 4.874655, 14.940413], [4.805882, -0.109802, 14.718885], [4.794091, 2.49328, 14.940413], [4.879849, 4.960127, 14.940894], [3.560286, 1.135526, 16.669169], [6.051479, -1.35513, 16.669169], [3.523705, 6.192838, 16.668445], [6.070472, 3.683967, 16.740705], [6.089734, 6.23214, 16.669169], [4.793547, 2.409513, -0.002174], [4.800759, 4.957947, -0.001793], [2.286567, -0.122138, -0.002174], [7.347398, 4.958421, -0.002174], [4.805882, -0.109802, -0.002875], [6.070472, 3.683967, 1.73854], [6.091123, 6.234899, 1.800495], [3.563044, 1.134137, 1.800495], [6.048721, -1.353741, 1.800495], [3.543249, 6.207969, 1.785844], [7.332182, 4.898755, 3.543925], [4.805882, -0.109802, 3.776307], [9.850235, 5.042613, 3.557254], [4.899938, 4.962564, 3.557254], [2.2269, -0.106922, 3.543925], [3.087233, -0.417912, 12.790437], [7.643172, 5.759087, 12.790437], [4.497772, 1.608847, 12.790437], [3.994457, 5.254598, 12.789863], [6.070472, 3.683967, 13.01238], [4.805882, -0.109802, 10.993772], [6.85666, -1.624629, 11.062093], [3.791919, 6.998486, 11.060818], [5.820236, 5.426959, 11.062093], [2.755105, 1.405024, 11.062093], [4.062661, 5.20704, 9.262303], [6.070472, 3.683967, 9.263185], [3.024377, -0.365157, 9.263579], [7.590417, 5.696231, 9.263579], [4.550528, 1.671703, 9.263579], [5.82396, 5.432763, 7.461858], [7.809514, 3.939284, 7.467791], [4.805882, -0.109802, 7.525884], [6.850856, -1.620905, 7.461858], [3.79661, 7.003285, 7.467791], [7.638118, 5.757671, 5.716094], [4.502826, 1.610263, 5.716094], [4.02854, 5.244899, 5.7526], [6.070472, 3.683967, 5.496553], [3.085817, -0.412858, 5.716094]]}, "relaxed_by_dft_angstrom": {"symbols": ["Cu", "Cu", "Cu", "Cu", "Cu", "Cu", "Cu", "Cu", "Cu", "Cu", "Cu", "Cu", "Cu", "Cu", "Cu", "Cu", "Cu", "Cu", "Cu", "Cu", "Cu", "As", "Cu", "Cu", "Cu", "Cu", "Cu", "Cu", "Cu", "Cu", "Cu", "Cu", "Cu", "Cu", "Cu", "Cu", "Cu", "Cu", "Cu", "Cu", "Cu", "Cu", "Cu", "Cu", "Cu", "Cu", "Cu", "Cu", "Cu", "Cu", "Cu", "Cu", "Cu", "Cu", "Cu", "Cu", "Cu", "Cu", "Cu", "Cu", "Cu", "Cu", "Cu", "Cu", "Cu", "Cu", "Cu", "Cu", "Cu", "Cu", "Cu", "Cu", "Cu", "Cu", "Cu", "Cu", "Cu", "Cu", "Cu", "Cu", "Cu", "Cu", "Cu", "Cu", "Cu", "Cu", "Cu", "Cu", "Cu", "Cu", "Cu", "Cu", "Cu", "Cu", "Cu", "Cu", "Cu", "Cu", "Cu", "Cu"], "cell": [[7.587539, -2.52918, 0.0], [2.52918, 7.587539, 0.0], [0.0, 0.0, 18.470154]], "positions": [[7.261577, 2.408057, 14.939144], [2.288023, 2.345893, 14.939144], [2.276703, 4.948557, 14.723965], [9.852922, 5.022042, 14.939144], [7.408226, -0.097183, 14.941328], [8.61848, 3.666887, 16.66758], [3.522465, 3.701047, 16.66758], [6.048901, 1.140643, 16.667802], [1.012113, 1.154788, 16.740611], [8.616732, 1.173615, 16.66758], [9.855551, 4.943575, -0.001489], [7.322796, -0.093545, -0.003595], [7.340044, 2.410686, -0.001489], [2.285394, 2.424359, -0.001489], [2.276703, 4.948557, -0.008578], [1.012113, 1.154788, 1.7356], [8.594427, 1.160325, 1.785973], [8.60519, 3.689192, 1.785973], [3.535755, 3.678742, 1.785973], [6.048889, 1.134385, 1.802342], [2.28613, 2.323191, 3.560171], [2.276703, 4.948557, 3.763218], [4.810422, 2.467367, 3.547847], [7.383052, -0.114342, 3.547847], [7.238876, 2.40995, 3.560171], [8.147729, 2.114876, 12.788912], [2.581205, 3.232044, 12.788912], [9.55974, 4.135891, 12.788912], [6.52569, 0.199091, 12.791582], [1.012113, 1.154788, 13.011011], [2.276703, 4.948557, 10.981778], [4.326414, 3.434762, 11.061605], [6.31914, 1.939123, 11.062535], [8.350447, 0.369667, 11.061605], [7.814531, 3.933173, 11.061605], [6.589969, 0.144516, 9.264375], [1.012113, 1.154788, 9.26446], [8.075503, 2.15935, 9.264011], [2.53673, 3.159818, 9.264011], [9.604215, 4.208116, 9.264011], [8.346019, 0.364782, 7.466915], [2.760908, 1.401322, 7.462654], [2.276703, 4.948557, 7.545225], [4.331298, 3.430335, 7.466915], [6.317007, 1.935172, 7.462654], [2.57364, 3.206673, 5.753007], [9.567304, 4.161261, 5.753007], [6.524723, 0.198092, 5.717982], [1.012113, 1.154788, 5.50038], [8.122358, 2.12244, 5.753007], [2.203539, -0.122421, 14.941328], [7.347681, 4.875393, 14.941328], [4.805882, -0.109802, 14.721334], [4.793263, 2.492541, 14.941328], [4.879368, 4.959877, 14.939144], [3.555437, 1.133216, 16.667802], [6.056327, -1.352821, 16.667802], [3.524213, 6.194319, 16.66758], [6.070472, 3.683967, 16.740611], [6.092044, 6.227292, 16.667802], [4.789625, 2.407111, -0.003595], [4.800901, 4.957249, -0.001489], [2.288969, -0.12606, -0.003595], [7.35132, 4.960823, -0.003595], [4.805882, -0.109802, -0.005879], [6.070472, 3.683967, 1.7356], [6.092056, 6.23355, 1.802342], [3.561696, 1.133204, 1.802342], [6.050069, -1.352809, 1.802342], [3.546518, 6.207609, 1.785973], [7.330523, 4.900567, 3.547847], [4.805882, -0.109802, 3.775376], [9.854815, 5.044743, 3.560171], [4.902069, 4.957984, 3.560171], [2.228713, -0.105262, 3.547847], [3.086075, -0.418696, 12.791582], [7.643956, 5.757929, 12.791582], [4.496989, 1.610006, 12.791582], [3.993216, 5.253059, 12.788912], [6.070472, 3.683967, 13.011011], [4.805882, -0.109802, 10.993263], [6.854807, -1.62306, 11.062535], [3.790498, 6.998268, 11.061605], [5.821805, 5.428812, 11.062535], [2.756957, 1.403455, 11.062535], [4.065442, 5.208585, 9.264011], [6.070472, 3.683967, 9.26446], [3.021795, -0.36412, 9.264375], [7.589381, 5.69365, 9.264375], [4.551564, 1.674285, 9.264375], [5.823938, 5.432763, 7.462654], [7.809647, 3.9376, 7.466915], [4.805882, -0.109802, 7.531386], [6.850857, -1.620927, 7.462654], [3.794925, 7.003152, 7.466915], [7.642956, 5.758897, 5.717982], [4.497988, 1.609038, 5.717982], [4.018587, 5.245495, 5.753007], [6.070472, 3.683967, 5.50038], [3.087042, -0.417696, 5.717982]]}}, {"cell": "Σ5(100) twist boundary with one As", "site": "in place of one Cu, 0.0 Å from site 3, with like sites only 2.49 Å apart, 12 neighbours at 2.48–2.68 Å and the next at 3.53", "energy_from_the_grain_eV": -0.123, "k_mesh": [4, 4, 2], "energy_eV": -661349.7107534864, "stress_GPa": [[1.3639, 0.0044, 0.0378], [0.0044, 1.3984, 0.0083], [0.0378, 0.0083, -0.424]], "total_site_moment_bohr_magnetons": 0.0, "start_made_by": "relaxation in the learned potential PET-OMat", "start_angstrom": {"symbols": ["Cu", "Cu", "Cu", "Cu", "Cu", "Cu", "Cu", "Cu", "Cu", "Cu", "Cu", "Cu", "Cu", "Cu", "Cu", "Cu", "Cu", "Cu", "Cu", "Cu", "Cu", "Cu", "Cu", "Cu", "Cu", "Cu", "Cu", "Cu", "Cu", "Cu", "Cu", "Cu", "Cu", "Cu", "Cu", "Cu", "Cu", "Cu", "Cu", "Cu", "Cu", "Cu", "Cu", "Cu", "Cu", "Cu", "Cu", "Cu", "Cu", "Cu", "Cu", "Cu", "Cu", "Cu", "Cu", "As", "Cu", "Cu", "Cu", "Cu", "Cu", "Cu", "Cu", "Cu", "Cu", "Cu", "Cu", "Cu", "Cu", "Cu", "Cu", "Cu", "Cu", "Cu", "Cu", "Cu", "Cu", "Cu", "Cu", "Cu", "Cu", "Cu", "Cu", "Cu", "Cu", "Cu", "Cu", "Cu", "Cu", "Cu", "Cu", "Cu", "Cu", "Cu", "Cu", "Cu", "Cu", "Cu", "Cu", "Cu"], "cell": [[7.587539, -2.52918, 0.0], [2.52918, 7.587539, 0.0], [0.0, 0.0, 18.470154]], "positions": [[7.250893, 2.406733, 14.92787], [2.242341, 2.350608, 14.922197], [2.261895, 4.956647, 14.71446], [9.761175, 5.036022, 14.918013], [7.383899, -0.098963, 14.943518], [8.575935, 3.668756, 16.682655], [3.487194, 3.727182, 16.686163], [6.058222, 1.13529, 16.683907], [0.943757, 1.143289, 16.747177], [8.578972, 1.189233, 16.684686], [9.807885, 4.935898, 0.034001], [7.296373, -0.101271, 0.031167], [7.3137, 2.408092, 0.033285], [2.242958, 2.433639, 0.040266], [2.236919, 4.950787, 0.0309], [0.974566, 1.149998, 1.768513], [8.586539, 1.176857, 1.837127], [8.582027, 3.663622, 1.841611], [3.487671, 3.699418, 1.830189], [6.021629, 1.133687, 1.836235], [2.247186, 2.350807, 3.563446], [2.262619, 4.954847, 3.788044], [4.755591, 2.496224, 3.572856], [7.375578, -0.105085, 3.554555], [7.230102, 2.398466, 3.577965], [8.177588, 2.120096, 12.780475], [2.629428, 3.238817, 12.786296], [9.615869, 4.131909, 12.76177], [6.556376, 0.202154, 12.769667], [1.021561, 1.170712, 12.98657], [2.317056, 4.948093, 10.973719], [4.362707, 3.442476, 11.041702], [6.360549, 1.945122, 11.03845], [8.385453, 0.377135, 11.048446], [7.853169, 3.936077, 11.050387], [6.627281, 0.151671, 9.244661], [1.049168, 1.16086, 9.245838], [8.118889, 2.166145, 9.245174], [2.569957, 3.167129, 9.246269], [9.642943, 4.204701, 9.244664], [8.387588, 0.373956, 7.443022], [2.790756, 1.40897, 7.443901], [2.312941, 4.946856, 7.51771], [4.361571, 3.437045, 7.450121], [6.35767, 1.944899, 7.450166], [2.627661, 3.230871, 5.705429], [9.605179, 4.136897, 5.729002], [6.556879, 0.203534, 5.722168], [1.026846, 1.162689, 5.497093], [8.177746, 2.119197, 5.713687], [2.087377, -0.182274, 14.867054], [7.285398, 4.874065, 14.943275], [4.828589, -0.149126, 14.673922], [4.792108, 2.513866, 14.905866], [4.835529, 4.941382, 14.95245], [3.537646, 1.11372, 16.623397], [6.019748, -1.376334, 16.694713], [3.456397, 6.187449, 16.68119], [6.052736, 3.688435, 16.760839], [6.035693, 6.208478, 16.681204], [4.771523, 2.417424, 0.043446], [4.758775, 4.956873, 0.028095], [2.223169, -0.137002, 0.047553], [7.307407, 4.951808, 0.034475], [4.77911, -0.124824, 0.043353], [6.037059, 3.675928, 1.765649], [6.046162, 6.231478, 1.835533], [3.526507, 1.129751, 1.858437], [6.009016, -1.358513, 1.832229], [3.48122, 6.194128, 1.840206], [7.299472, 4.87757, 3.559703], [4.791258, -0.106837, 3.790224], [9.801638, 5.02892, 3.572943], [4.842183, 4.951068, 3.554015], [2.161755, -0.132074, 3.583242], [3.129576, -0.403666, 12.768364], [7.694619, 5.745184, 12.791541], [4.543297, 1.612421, 12.754652], [4.042749, 5.266434, 12.776034], [6.089653, 3.684705, 12.996048], [4.844218, -0.113988, 10.972819], [6.891683, -1.622816, 11.039688], [3.833267, 7.002799, 11.038537], [5.864863, 5.429125, 11.048292], [2.789452, 1.413532, 11.045494], [4.101118, 5.210755, 9.244329], [6.109316, 3.688269, 9.245314], [3.060463, -0.363846, 9.247119], [7.630073, 5.693543, 9.244996], [4.583945, 1.676948, 9.247772], [5.860336, 5.431408, 7.442347], [7.849453, 3.937326, 7.442181], [4.840413, -0.111281, 7.517604], [6.890688, -1.620632, 7.448693], [3.830326, 7.004224, 7.45108], [7.688079, 5.757534, 5.702789], [4.542396, 1.608529, 5.728019], [4.030162, 5.260336, 5.724], [6.085955, 3.689898, 5.49669], [3.119785, -0.41139, 5.713321]]}, "relaxed_by_dft_angstrom": {"symbols": ["Cu", "Cu", "Cu", "Cu", "Cu", "Cu", "Cu", "Cu", "Cu", "Cu", "Cu", "Cu", "Cu", "Cu", "Cu", "Cu", "Cu", "Cu", "Cu", "Cu", "Cu", "Cu", "Cu", "Cu", "Cu", "Cu", "Cu", "Cu", "Cu", "Cu", "Cu", "Cu", "Cu", "Cu", "Cu", "Cu", "Cu", "Cu", "Cu", "Cu", "Cu", "Cu", "Cu", "Cu", "Cu", "Cu", "Cu", "Cu", "Cu", "Cu", "Cu", "Cu", "Cu", "Cu", "Cu", "As", "Cu", "Cu", "Cu", "Cu", "Cu", "Cu", "Cu", "Cu", "Cu", "Cu", "Cu", "Cu", "Cu", "Cu", "Cu", "Cu", "Cu", "Cu", "Cu", "Cu", "Cu", "Cu", "Cu", "Cu", "Cu", "Cu", "Cu", "Cu", "Cu", "Cu", "Cu", "Cu", "Cu", "Cu", "Cu", "Cu", "Cu", "Cu", "Cu", "Cu", "Cu", "Cu", "Cu", "Cu"], "cell": [[7.587539, -2.52918, 0.0], [2.52918, 7.587539, 0.0], [0.0, 0.0, 18.470154]], "positions": [[7.248063, 2.39845, 14.921752], [2.23776, 2.358863, 14.925405], [2.263379, 4.955135, 14.71296], [9.776198, 5.028573, 14.920529], [7.377661, -0.107379, 14.946183], [8.576283, 3.664243, 16.680107], [3.491569, 3.735467, 16.685001], [6.053407, 1.131719, 16.68142], [0.943195, 1.146492, 16.755628], [8.577015, 1.187435, 16.684143], [9.806458, 4.934647, 0.035095], [7.294262, -0.098836, 0.029831], [7.315067, 2.40395, 0.033448], [2.244015, 2.441233, 0.044373], [2.237101, 4.952085, 0.033675], [0.973422, 1.151834, 1.765489], [8.588814, 1.175013, 1.841741], [8.578948, 3.663929, 1.845172], [3.493824, 3.699601, 1.828771], [6.022809, 1.132321, 1.838511], [2.248157, 2.352289, 3.561987], [2.26516, 4.955118, 3.786532], [4.756954, 2.493546, 3.573918], [7.375703, -0.106318, 3.558378], [7.234438, 2.394688, 3.580881], [8.178921, 2.126402, 12.774132], [2.627086, 3.236673, 12.786953], [9.611705, 4.135415, 12.760823], [6.555511, 0.20828, 12.772642], [1.020588, 1.169062, 12.990533], [2.317444, 4.94905, 10.967334], [4.359973, 3.441082, 11.037557], [6.358788, 1.942893, 11.031264], [8.385725, 0.379082, 11.048265], [7.852153, 3.936113, 11.044842], [6.628629, 0.151967, 9.242927], [1.047697, 1.162151, 9.246178], [8.117785, 2.164415, 9.242911], [2.569641, 3.165327, 9.245648], [9.640775, 4.206946, 9.243219], [8.388686, 0.374599, 7.441434], [2.789075, 1.407801, 7.442318], [2.314049, 4.947287, 7.520707], [4.359374, 3.436775, 7.450373], [6.355798, 1.943228, 7.450886], [2.627313, 3.230794, 5.703591], [9.602954, 4.137629, 5.730829], [6.556031, 0.203032, 5.722192], [1.02735, 1.162379, 5.494978], [8.17804, 2.121129, 5.717561], [2.104153, -0.16849, 14.877503], [7.293178, 4.869698, 14.938474], [4.828032, -0.150008, 14.671029], [4.787927, 2.518534, 14.903287], [4.842378, 4.950762, 14.94637], [3.536375, 1.128937, 16.642269], [6.020654, -1.379634, 16.691604], [3.459358, 6.190317, 16.680474], [6.055051, 3.688188, 16.759852], [6.039404, 6.209666, 16.682095], [4.776159, 2.415357, 0.04518], [4.759093, 4.957881, 0.026501], [2.224763, -0.138269, 0.050293], [7.309761, 4.950157, 0.033746], [4.780675, -0.129414, 0.048571], [6.039354, 3.672001, 1.768033], [6.045485, 6.225425, 1.833987], [3.526042, 1.128329, 1.860034], [6.009195, -1.359496, 1.83798], [3.481382, 6.1973, 1.843277], [7.298488, 4.875682, 3.564506], [4.790543, -0.110511, 3.789761], [9.803151, 5.028907, 3.575689], [4.842745, 4.949672, 3.557494], [2.16493, -0.131071, 3.580685], [3.12312, -0.408383, 12.766604], [7.689931, 5.748431, 12.788367], [4.542628, 1.612719, 12.751628], [4.038832, 5.263631, 12.771718], [6.087961, 3.681596, 12.988543], [4.842743, -0.113027, 10.96826], [6.890916, -1.618811, 11.041293], [3.829347, 7.001598, 11.034564], [5.863769, 5.429218, 11.043307], [2.787501, 1.410485, 11.044618], [4.10273, 5.211421, 9.242176], [6.107432, 3.688039, 9.243081], [3.057815, -0.3649, 9.245597], [7.631884, 5.693253, 9.244506], [4.579905, 1.676414, 9.246248], [5.861545, 5.432638, 7.441713], [7.848153, 3.936269, 7.444175], [4.839455, -0.111065, 7.520255], [6.890641, -1.619617, 7.447889], [3.827879, 7.004439, 7.451757], [7.685631, 5.75702, 5.705925], [4.540477, 1.607019, 5.727556], [4.030638, 5.261336, 5.725434], [6.084882, 3.68614, 5.499966], [3.116972, -0.409889, 5.713023]]}}, {"cell": "Σ5(100) twist boundary with one As", "site": "interstitial, 9 neighbours at 2.30–2.51 Å and the next at 3.17", "energy_from_the_grain_eV": -0.089, "k_mesh": [4, 4, 2], "energy_eV": -667980.8508238774, "stress_GPa": [[-0.6845, 0.0864, 0.156], [0.0864, -0.7336, 0.1295], [0.156, 0.1295, -1.5679]], "total_site_moment_bohr_magnetons": 0.0, "start_made_by": "relaxation in the learned potential PET-OMat", "start_angstrom": {"symbols": ["Cu", "Cu", "Cu", "Cu", "Cu", "Cu", "Cu", "Cu", "Cu", "Cu", "Cu", "Cu", "Cu", "Cu", "Cu", "Cu", "Cu", "Cu", "Cu", "Cu", "Cu", "Cu", "Cu", "Cu", "Cu", "Cu", "Cu", "Cu", "Cu", "Cu", "Cu", "Cu", "Cu", "Cu", "Cu", "Cu", "Cu", "Cu", "Cu", "Cu", "Cu", "Cu", "Cu", "Cu", "Cu", "Cu", "Cu", "Cu", "Cu", "Cu", "Cu", "Cu", "Cu", "Cu", "Cu", "Cu", "Cu", "Cu", "Cu", "Cu", "Cu", "Cu", "Cu", "Cu", "Cu", "Cu", "Cu", "Cu", "Cu", "Cu", "Cu", "Cu", "Cu", "Cu", "Cu", "Cu", "Cu", "Cu", "Cu", "Cu", "Cu", "Cu", "Cu", "Cu", "Cu", "Cu", "Cu", "Cu", "Cu", "Cu", "Cu", "Cu", "Cu", "Cu", "Cu", "Cu", "Cu", "Cu", "Cu", "Cu", "As"], "cell": [[7.587539, -2.52918, 0.0], [2.52918, 7.587539, 0.0], [0.0, 0.0, 18.470154]], "positions": [[7.239937, 2.681388, 14.949729], [2.127556, 2.610931, 14.988124], [2.249491, 5.111874, 14.801635], [9.708193, 5.281294, 14.820319], [7.312702, 0.200251, 14.969642], [8.540135, 3.935471, 16.655304], [3.453907, 3.941666, 16.675362], [5.952419, 1.411869, 16.637795], [0.900538, 1.383977, 16.720559], [8.527149, 1.436569, 16.713548], [9.75936, 5.198466, -0.009415], [7.227523, 0.163366, -0.022596], [7.240092, 2.681153, -0.012967], [2.204022, 2.664693, -0.025381], [2.198283, 5.214538, -0.009921], [0.910817, 1.410204, 1.714005], [8.518004, 1.423585, 1.714596], [8.523146, 3.946557, 1.782463], [3.472102, 3.916926, 1.751443], [5.94975, 1.420183, 1.797773], [2.151404, 2.637065, 3.481509], [2.227382, 5.053442, 3.543303], [4.675613, 2.752279, 3.699354], [7.284896, 0.203098, 3.487383], [7.236632, 2.65356, 3.499008], [8.245201, 1.812568, 12.948725], [2.729389, 2.954023, 12.785349], [9.718122, 3.946793, 12.813447], [6.605369, -0.116749, 12.789601], [1.106942, 1.018973, 12.962445], [2.35588, 4.705446, 11.051258], [4.437408, 3.191455, 11.047619], [6.468367, 1.683254, 11.114884], [8.462009, 0.1456, 11.076588], [7.950988, 3.667196, 11.103813], [6.700298, -0.106451, 9.290975], [1.10764, 0.904624, 9.270908], [8.222428, 1.910405, 9.28151], [2.633371, 2.934159, 9.287552], [9.724646, 3.943497, 9.270044], [8.457177, 0.133468, 7.502678], [2.867222, 1.201932, 7.507775], [2.356571, 4.731955, 7.407631], [4.479373, 3.144292, 7.597574], [6.48899, 1.621694, 7.49901], [2.862592, 2.991172, 5.725689], [8.677514, 3.769962, 5.249579], [6.440424, -0.204336, 5.686918], [1.102843, 1.375663, 5.430835], [8.218988, 1.436662, 5.453358], [2.177833, 0.144845, 14.952804], [7.190281, 5.143452, 14.980362], [4.776057, 0.054995, 14.792432], [4.645156, 2.754213, 14.809597], [4.782291, 5.258699, 14.964924], [3.481899, 1.402765, 16.649014], [5.978647, -1.115862, 16.672995], [3.425827, 6.465832, 16.655219], [5.962007, 3.918077, 16.711008], [5.997917, 6.491105, 16.708354], [4.716475, 2.661411, -0.021894], [4.714905, 5.210339, -0.013394], [2.196117, 0.144573, -0.010854], [7.253405, 5.19936, -0.017009], [4.726441, 0.15861, -0.018995], [5.966826, 3.92408, 1.75323], [6.015191, 6.482706, 1.749146], [3.498299, 1.413886, 1.786074], [5.962638, -1.093412, 1.764858], [3.437424, 6.475723, 1.758408], [7.205144, 5.142646, 3.535908], [4.768274, 0.082162, 3.698411], [9.679819, 5.364297, 3.563605], [4.771094, 5.242766, 3.476391], [2.241468, 0.19902, 3.460069], [3.183462, -0.705925, 12.937547], [7.778291, 5.478815, 12.772317], [4.662761, 1.417616, 12.798078], [4.081419, 4.949924, 12.780874], [6.164947, 3.541974, 12.949111], [4.893098, -0.355146, 11.043205], [6.981874, -1.872045, 11.055566], [3.912085, 6.754007, 11.109282], [5.927589, 5.210389, 11.067678], [2.866638, 1.148477, 11.10549], [4.119979, 4.963257, 9.302907], [6.212726, 3.407993, 9.338681], [3.111661, -0.58018, 9.320509], [7.733968, 5.460495, 9.315518], [4.671642, 1.415351, 9.333999], [5.928739, 5.206013, 7.667821], [7.923083, 3.674536, 7.54433], [4.868442, -0.311545, 7.588239], [6.92972, -1.912285, 7.416893], [3.92159, 6.733937, 7.500194], [7.408005, 5.589705, 5.854531], [4.701039, 1.45068, 5.761874], [4.497708, 4.724921, 5.800624], [6.33931, 3.276006, 5.656989], [3.150167, -0.421006, 5.663867], [3.37318, 6.610493, 5.122708]]}, "relaxed_by_dft_angstrom": {"symbols": ["Cu", "Cu", "Cu", "Cu", "Cu", "Cu", "Cu", "Cu", "Cu", "Cu", "Cu", "Cu", "Cu", "Cu", "Cu", "Cu", "Cu", "Cu", "Cu", "Cu", "Cu", "Cu", "Cu", "Cu", "Cu", "Cu", "Cu", "Cu", "Cu", "Cu", "Cu", "Cu", "Cu", "Cu", "Cu", "Cu", "Cu", "Cu", "Cu", "Cu", "Cu", "Cu", "Cu", "Cu", "Cu", "Cu", "Cu", "Cu", "Cu", "Cu", "Cu", "Cu", "Cu", "Cu", "Cu", "Cu", "Cu", "Cu", "Cu", "Cu", "Cu", "Cu", "Cu", "Cu", "Cu", "Cu", "Cu", "Cu", "Cu", "Cu", "Cu", "Cu", "Cu", "Cu", "Cu", "Cu", "Cu", "Cu", "Cu", "Cu", "Cu", "Cu", "Cu", "Cu", "Cu", "Cu", "Cu", "Cu", "Cu", "Cu", "Cu", "Cu", "Cu", "Cu", "Cu", "Cu", "Cu", "Cu", "Cu", "Cu", "As"], "cell": [[7.587539, -2.52918, 0.0], [2.52918, 7.587539, 0.0], [0.0, 0.0, 18.470154]], "positions": [[7.239757, 2.683487, 14.954468], [2.127114, 2.612085, 14.990806], [2.246681, 5.119358, 14.801508], [9.711044, 5.274697, 14.819878], [7.314791, 0.200301, 14.967808], [8.538696, 3.935289, 16.657609], [3.453495, 3.943391, 16.6757], [5.954471, 1.413119, 16.633415], [0.898581, 1.38534, 16.723454], [8.527949, 1.437249, 16.714617], [9.75972, 5.19855, -0.008737], [7.22643, 0.166576, -0.02375], [7.237867, 2.683363, -0.016841], [2.20517, 2.665077, -0.027587], [2.199745, 5.21605, -0.008151], [0.913007, 1.412644, 1.713006], [8.515479, 1.424433, 1.709163], [8.522442, 3.949055, 1.781311], [3.472751, 3.91536, 1.751216], [5.950283, 1.424205, 1.799993], [2.147745, 2.640808, 3.487074], [2.215515, 5.061895, 3.52428], [4.676774, 2.746339, 3.698189], [7.290038, 0.207217, 3.489884], [7.240771, 2.665148, 3.499163], [8.241114, 1.818679, 12.948185], [2.727993, 2.957004, 12.789998], [9.720365, 3.946727, 12.807154], [6.603835, -0.119453, 12.792689], [1.110223, 1.011819, 12.961952], [2.357168, 4.702604, 11.051498], [4.43368, 3.196315, 11.046365], [6.46605, 1.679401, 11.113257], [8.461535, 0.143685, 11.082329], [7.952795, 3.668352, 11.105196], [6.7, -0.105286, 9.292263], [1.106691, 0.903359, 9.272457], [8.218833, 1.909273, 9.285582], [2.629834, 2.93314, 9.288004], [9.722984, 3.943629, 9.273957], [8.454601, 0.130978, 7.498751], [2.862221, 1.195764, 7.509326], [2.354157, 4.726972, 7.420153], [4.477017, 3.138877, 7.607856], [6.489171, 1.62144, 7.499974], [2.842139, 2.978528, 5.737405], [8.704837, 3.769541, 5.264257], [6.432571, -0.200572, 5.687234], [1.092511, 1.358694, 5.435333], [8.207762, 1.437358, 5.453091], [2.176957, 0.144653, 14.958342], [7.189563, 5.145988, 14.982844], [4.771497, 0.061547, 14.793896], [4.647144, 2.751312, 14.810066], [4.780958, 5.260536, 14.963988], [3.479944, 1.401459, 16.64819], [5.980098, -1.115269, 16.670619], [3.42659, 6.467695, 16.65611], [5.9591, 3.921387, 16.711116], [5.997773, 6.489643, 16.711549], [4.71545, 2.659622, -0.027024], [4.713547, 5.211717, -0.011738], [2.198088, 0.146054, -0.010487], [7.255952, 5.200001, -0.018831], [4.729438, 0.160375, -0.023943], [5.967897, 3.924878, 1.748237], [6.019802, 6.484494, 1.746049], [3.499929, 1.416051, 1.783004], [5.965707, -1.090224, 1.763049], [3.442479, 6.479125, 1.759124], [7.211743, 5.147964, 3.538429], [4.775793, 0.088914, 3.695521], [9.685109, 5.365086, 3.557873], [4.777261, 5.235122, 3.470076], [2.254008, 0.204826, 3.456493], [3.180343, -0.696304, 12.935195], [7.776511, 5.477461, 12.775493], [4.663758, 1.418731, 12.793103], [4.084245, 4.949739, 12.782002], [6.167951, 3.531987, 12.944988], [4.892324, -0.359852, 11.04246], [6.978752, -1.870074, 11.056296], [3.910426, 6.754385, 11.111821], [5.926967, 5.210705, 11.068514], [2.868185, 1.152855, 11.104254], [4.119699, 4.968495, 9.299079], [6.211422, 3.409797, 9.340118], [3.106352, -0.581916, 9.318538], [7.727845, 5.457727, 9.314652], [4.670119, 1.414096, 9.338613], [5.922608, 5.207984, 7.658504], [7.922012, 3.67395, 7.548799], [4.864661, -0.307072, 7.592618], [6.923435, -1.90211, 7.43416], [3.910544, 6.73592, 7.484386], [7.419945, 5.583959, 5.860171], [4.695309, 1.458742, 5.765063], [4.486712, 4.696811, 5.799619], [6.352428, 3.276794, 5.661209], [3.160284, -0.430049, 5.671626], [3.404294, 6.590829, 5.082262]]}}], "run_times": ["r²SCAN equation of state in the DFT code (1 atoms): 16 s on 16 vCPUs (Intel Xeon).", "vibrations with the learned potential PET-OMat (108 atoms): 66 s on 16 vCPUs (Intel Xeon).", "search for sites, and vibrations, with the learned potential PET-OMat, 4 runs (88 to 108 atoms): 82 to 223 s each on 16 vCPUs (AMD EPYC, Intel Xeon).", "r²SCAN relaxation, 16 runs (88 to 108 atoms): 35 to 1,073 s each on 16 vCPUs (AMD EPYC, Intel Xeon).", "search for the boundary's structure with the learned potential PET-OMat, 3 runs (88 to 100 atoms): 44 to 54 s each on 16 vCPUs (Intel Xeon)."]}